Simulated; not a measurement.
{"material": "MoNi₄ on AlSb(001)", "family": "metallic compounds on III–V and II–VI semiconductors", "design": {"semiconductor": "AlSb", "face": "(001)", "contact": "MoNi4"}, "name": "MoNi₄ on AlSb(001)", "semiconductor": "AlSb", "semiconductor_face": "(001)", "contact": "MoNi4", "contact_structure": "relaxed from COD 1523776", "contact_space_group": "I4/m", "spin": "none, so any magnetic order is left out", "terminating_element": null, "segregated_element": null, "method": "Periodic cells of alternating semiconductor and contact, each with two interfaces and its own orientation of the contact, which takes the strain. The learned potential PET-MAD chose each cell's endings and arrangement. Our DFT code then relaxed all but the semiconductor's middle in r²SCAN (PAW, 480 eV). A barrier joins r²SCAN's Fermi level to the bulk's HSE06 band edges through the electrostatic potential in that middle, with spin–orbit coupling in the valence edge. It and the interface energy are means of the cell's two interfaces. The interface energy is against the bulk semiconductor and the strained contact, whose strain energy is the learned potential's, at the chemical potentials given, which are in the middle of any range that is left free, and against the pure element for any added atoms. That with no reservoir has each cell at the potentials that favour it least, of those that the two crystals allow. A relaxation has settled once its forces are under 0.12 eV/Å and the next step promises under 0.03 eV, or once they are under 0.35 eV/Å and two steps have gained under 0.03 eV.", "check_against_measurements": {"summary": "This method failed its comparison with measurements on such contacts. Against 47 published barriers of cleanly laid contacts on III–V crystals, nearly all pure metals and two on an antimony-covered face, it was 0.30 eV off (root mean square), and 0.19 eV too low on average. The difference between two contacts on one crystal was 0.22 eV off, which is worse than the 0.17 eV of predicting none, though the difference between two semiconductors under one metal did beat that. These compounds, the ordered alloys and interface energies are unchecked. So these values are this method's, and aren't known to be a real contact's.", "properties": {}}, "notes": ["every interface is clean and at 0 K; the search lets the outer 3 to 4 Å of each crystal mix, which for a reactive metal can take up most or all of the contact, as that may be only 11 Å thick", "the search is short and can miss the lowest arrangement, and the barriers have no image lowering or band bending", "the k-mesh is shifted to leave out the zone's centre, so states at a band's very edge aren't sampled; a negative barrier means that the Fermi level lies in the band, and its size is rough", "VASP supplied the band edges' small steps from the k-mesh to the true extrema, and the spin–orbit shift"], "caution": "Some of these results are doubtful; see the notes after them.", "electron_barrier_eV": 1.01, "hole_barrier_eV": 0.57, "hse06_band_gap_eV": 1.57, "interface_energy_J_per_m2": 0.38, "interface_energy_with_no_reservoir_J_per_m2": 0.55, "values_are": "means over the cells", "cells_without_a_result": 0, "barrier_standard_error_eV": 0.08, "barrier_standard_error_is": "from the difference between a cell's two interfaces", "chemical_potentials_against_the_elements_eV": {"Al": -0.27, "Sb": -0.27, "Mo": -0.09, "Ni": -0.02}, "cells": [{"contact_face": "(110)", "contact_strains_percent": [2.9, -1.4], "area_angstrom2": 114.6, "formula": "Al54Mo24Ni122Sb48", "electron_barrier_eV": 1.0, "hole_barrier_eV": 0.57, "interface_energy_J_per_m2": 0.4, "rough_electron_barriers_at_the_semiconductors_upper_and_lower_faces_from_the_field_in_its_middle_eV": [1.15, 0.85], "depth_of_the_deepest_atom_whose_bonding_differs_from_the_bulks_angstrom": 4.8, "k_mesh": [4, 2, 1], "largest_force_eV_per_angstrom": 0.059, "relaxation_settled": true, "thickest_mixed_layer_angstrom": 3.0, "contact_atoms": 146, "contact_atoms_over_3.6_angstrom_from_the_semiconductors": 80, "structure_from_the_learned_potential": {"lattice_angstrom": [[4.37, 8.74, 0.0], [-8.74, 8.74, 0.0], [1.232, 0.228, 38.533]], "species": ["Mo", "Mo", "Mo", "Mo", "Mo", "Mo", "Mo", "Mo", "Ni", "Ni", "Ni", "Ni", "Ni", "Ni", "Ni", "Ni", "Ni", "Ni", "Ni", "Ni", "Ni", "Ni", "Ni", "Ni", "Ni", "Ni", "Ni", "Ni", "Ni", "Al", "Ni", "Ni", "Al", "Ni", "Ni", "Ni", "Ni", "Sb", "Ni", "Ni", "Al", "Ni", "Al", "Al", "Al", "Sb", "Sb", "Sb", "Ni", "Sb", "Ni", "Sb", "Al", "Al", "Al", "Al", "Al", "Al", "Sb", "Sb", "Sb", "Sb", "Sb", "Sb", "Al", "Al", "Al", "Al", "Al", "Al", "Sb", "Sb", "Sb", "Sb", "Sb", "Sb", "Al", "Al", "Al", "Al", "Al", "Al", "Sb", "Sb", "Sb", "Sb", "Sb", "Sb", "Al", "Al", "Al", "Al", "Al", "Al", "Sb", "Sb", "Sb", "Sb", "Sb", "Sb", "Al", "Al", "Al", "Al", "Al", "Al", "Sb", "Sb", "Sb", "Sb", "Sb", "Sb", "Al", "Al", "Al", "Al", "Al", "Al", "Sb", "Sb", "Sb", "Sb", "Sb", "Sb", "Al", "Al", "Al", "Al", "Al", "Sb", "Sb", "Al", "Sb", "Sb", "Ni", "Ni", "Sb", "Sb", "Al", "Al", "Al", "Al", "Al", "Al", "Ni", "Ni", "Ni", "Ni", "Ni", "Ni", "Ni", "Ni", "Ni", "Ni", "Ni", "Ni", "Ni", "Ni", "Ni", "Ni", "Ni", "Ni", "Ni", "Ni", "Ni", "Ni", "Ni", "Ni", "Mo", "Mo", "Mo", "Mo", "Mo", "Mo", "Mo", "Mo", "Ni", "Ni", "Ni", "Ni", "Ni", "Ni", "Ni", "Ni", "Ni", "Ni", "Ni", "Ni", "Ni", "Ni", "Ni", "Ni", "Ni", "Ni", "Ni", "Ni", "Ni", "Ni", "Ni", "Ni", "Ni", "Ni", "Ni", "Ni", "Ni", "Ni", "Ni", "Ni", "Mo", "Mo", "Mo", "Mo", "Mo", "Mo", "Mo", "Mo", "Ni", "Ni", "Ni", "Ni", "Ni", "Ni", "Ni", "Ni", "Ni", "Ni", "Ni", "Ni", "Ni", "Ni", "Ni", "Ni", "Ni", "Ni", "Ni", "Ni", "Ni", "Ni", "Ni", "Ni", "Ni", "Ni", "Ni", "Ni", "Ni", "Ni", "Ni", "Ni"], "cartesian_positions_angstrom": [[-4.974, 14.164, -14.783], [-2.808, 5.482, -14.706], [-3.894, 9.811, -14.701], [2.66, 9.802, -14.716], [-6.652, 7.615, -14.667], [1.026, 3.246, -14.696], [-0.068, 7.626, -14.679], [-1.181, 12.004, -14.672], [-6.277, 10.053, -13.93], [0.327, 10.055, -13.94], [1.392, 5.685, -13.916], [-1.345, 3.444, -13.907], [-2.417, 7.874, -13.875], [-5.19, 5.681, -13.856], [-4.63, 16.592, -13.862], [-3.526, 12.247, -13.842], [-4.79, 8.084, -13.121], [-3.693, 3.771, -13.144], [0.128, 1.478, -13.131], [-2.05, 10.266, -13.099], [1.781, 8.087, -13.092], [-0.966, 5.888, -13.09], [-5.828, 12.54, -13.089], [-3.212, 14.608, -13.045], [-4.487, 10.551, -12.38], [0.514, 3.933, -12.356], [-7.193, 8.376, -12.309], [-0.574, 8.384, -12.297], [-3.322, 6.194, -12.307], [-5.585, 14.917, -12.271], [-1.733, 12.715, -12.233], [2.175, 10.35, -12.202], [-0.162, 10.842, -11.685], [-6.71, 10.842, -11.59], [-2.933, 8.533, -11.553], [0.853, 6.284, -11.551], [-5.644, 6.396, -11.461], [-1.838, 3.949, -11.329], [3.737, 8.442, -11.202], [-4.214, 13.03, -11.151], [-2.826, 11.031, -10.916], [-4.178, 4.508, -10.83], [-1.481, 6.715, -10.729], [-0.08, 1.919, -10.767], [-3.515, 15.397, -10.74], [-5.405, 8.851, -10.639], [1.38, 8.529, -10.468], [1.984, 4.292, -10.248], [-3.734, 6.845, -9.73], [-1.89, 13.454, -9.569], [0.406, 6.173, -9.254], [-2.127, 9.039, -9.228], [4.077, 8.588, -8.846], [-4.453, 13.102, -8.695], [-3.378, 4.422, -8.626], [-0.778, 4.278, -8.506], [0.204, 8.708, -8.069], [-4.486, 8.734, -8.11], [-0.024, 2.051, -7.114], [0.021, 6.408, -6.814], [0.065, 11.101, -6.932], [-4.356, 6.408, -6.945], [-4.418, 11.069, -6.919], [-4.417, 15.283, -7.061], [-6.555, 6.555, -5.408], [-6.555, 10.925, -5.408], [2.185, 6.555, -5.408], [-2.185, 2.185, -5.408], [-2.185, 6.555, -5.408], [-2.185, 10.925, -5.408], [-6.555, 8.74, -3.863], [2.185, 4.37, -3.863], [2.185, 8.74, -3.863], [-2.185, 4.37, -3.863], [-2.185, 8.74, -3.863], [-2.185, 13.11, -3.863], [-4.37, 4.37, -2.318], [-4.37, 8.74, -2.318], [-4.37, 13.11, -2.318], [0.0, 0.0, -2.318], [0.0, 4.37, -2.318], [0.0, 8.74, -2.318], [-4.37, 6.555, -0.772], [-4.37, 10.925, -0.772], [-4.37, 15.295, -0.772], [0.0, 2.185, -0.772], [0.0, 6.555, -0.772], [0.0, 10.925, -0.772], [-2.185, 2.185, 0.772], [-2.185, 6.555, 0.772], [-2.185, 10.925, 0.772], [-6.555, 6.555, 0.772], [-6.555, 10.925, 0.772], [2.185, 6.555, 0.772], [-2.185, 4.37, 2.318], [-2.185, 8.74, 2.318], [-2.185, 13.11, 2.318], [-6.555, 8.74, 2.318], [2.185, 4.37, 2.318], [2.185, 8.74, 2.318], [0.0, 0.0, 3.863], [0.0, 4.37, 3.863], [0.0, 8.74, 3.863], [-4.37, 4.37, 3.863], [-4.37, 8.74, 3.863], [-4.37, 13.11, 3.863], [0.0, 2.185, 5.408], [0.0, 6.555, 5.408], [0.0, 10.925, 5.408], [-4.37, 6.555, 5.408], [-4.37, 10.925, 5.408], [-4.37, 15.295, 5.408], [-6.583, 6.559, 6.948], [-6.578, 10.987, 6.93], [2.222, 6.644, 7.018], [-2.169, 2.126, 6.989], [-2.178, 6.416, 6.94], [-2.196, 10.953, 6.911], [-2.117, 8.701, 8.299], [-6.449, 13.151, 8.452], [-6.698, 8.759, 8.412], [-2.216, 13.123, 8.5], [-2.015, 4.265, 8.598], [2.376, 8.793, 8.72], [-4.36, 9.085, 9.632], [-4.32, 4.326, 9.912], [0.001, 8.7, 9.905], [0.276, 3.876, 10.081], [0.23, 0.492, 10.472], [-5.35, 11.37, 10.777], [-4.956, 6.752, 10.947], [-3.254, 13.365, 11.029], [-0.988, 10.803, 11.399], [-0.086, 6.424, 11.445], [1.017, 2.332, 11.763], [-4.035, 8.932, 11.99], [-4.677, 15.517, 12.319], [-1.46, 2.554, 12.44], [-2.584, 6.977, 12.763], [-6.329, 9.072, 12.768], [-0.83, 13.454, 12.818], [1.406, 4.541, 12.826], [-3.516, 11.238, 12.849], [0.356, 8.971, 12.883], [0.08, 0.441, 13.167], [1.709, 6.978, 13.308], [0.582, 11.453, 13.392], [-3.149, 13.591, 13.402], [-1.072, 4.958, 13.414], [-2.056, 9.329, 13.438], [-5.889, 11.418, 13.44], [-4.872, 7.079, 13.496], [0.424, 2.856, 14.222], [-0.643, 7.285, 14.236], [-7.24, 7.286, 14.248], [2.156, 9.523, 14.247], [-5.512, 13.877, 14.26], [-3.374, 5.162, 14.315], [-4.449, 9.495, 14.321], [-1.691, 11.711, 14.324], [3.538, 7.555, 14.98], [-1.921, 3.197, 15.019], [-6.844, 9.714, 15.052], [0.818, 5.349, 15.06], [-2.988, 7.57, 15.079], [-4.079, 11.934, 15.082], [-1.368, 14.12, 15.098], [-0.251, 9.741, 15.097], [1.213, 7.781, 15.811], [-6.447, 12.152, 15.818], [-0.426, 1.192, 15.848], [-5.376, 7.776, 15.867], [-3.711, 14.332, 15.872], [-1.527, 5.586, 15.874], [-2.611, 9.971, 15.881], [0.127, 12.161, 15.881], [-0.073, 3.62, 16.616], [2.662, 5.836, 16.629], [-7.733, 8.003, 16.639], [-1.152, 8.011, 16.645], [1.586, 10.205, 16.641], [-4.995, 10.204, 16.65], [-3.892, 5.846, 16.678], [-2.25, 12.394, 16.681], [-4.607, 12.6, 17.46], [3.046, 8.217, 17.436], [-0.765, 10.424, 17.477], [-7.33, 10.413, 17.45], [-2.404, 3.86, 17.466], [-1.867, 14.791, 17.482], [0.325, 6.05, 17.45], [-3.506, 8.24, 17.468], [-4.231, 15.018, 18.24], [-0.945, 1.903, 18.224], [-0.397, 12.845, 18.254], [1.776, 4.093, 18.214], [-2.038, 6.288, 18.246], [-5.87, 8.468, 18.241], [0.696, 8.465, 18.216], [-3.136, 10.655, 18.246], [-2.748, 13.052, 19.047], [-8.214, 8.676, 19.032], [1.084, 10.87, 19.045], [-5.479, 10.864, 19.037], [-0.558, 4.312, 19.03], [-4.38, 6.504, 19.055], [2.171, 6.492, 19.035], [-1.65, 8.685, 19.04], [-2.371, 15.473, 19.848], [0.905, 2.357, 19.834], [-2.914, 4.544, 19.858], [-5.114, 13.271, 19.833], [-0.184, 6.733, 19.841], [-4.011, 8.911, 19.852], [2.542, 8.902, 19.833], [-1.279, 11.103, 19.858], [-4.734, 15.691, 20.651], [-1.451, 2.586, 20.647], [-0.904, 13.519, 20.658], [1.271, 4.77, 20.638], [-2.545, 6.961, 20.662], [-6.371, 9.146, 20.642], [0.185, 9.144, 20.642], [-3.64, 11.323, 20.658], [-3.246, 13.717, 21.436], [0.026, 0.61, 21.439], [0.577, 11.546, 21.464], [-5.978, 11.538, 21.448], [-1.06, 4.99, 21.449], [-4.889, 7.175, 21.466], [1.666, 7.166, 21.458], [-2.153, 9.356, 21.455], [-7.246, 7.422, 22.224], [0.404, 3.037, 22.221], [-3.428, 5.229, 22.244], [-5.624, 13.948, 22.217], [-0.692, 7.414, 22.235], [-4.519, 9.581, 22.238], [2.036, 9.582, 22.213], [-1.783, 11.786, 22.245], [-1.391, 14.18, 23.052], [-6.866, 9.797, 23.015], [-1.944, 3.272, 23.037], [-4.123, 11.989, 23.049], [0.778, 5.427, 23.043], [-3.042, 7.628, 23.058], [3.521, 7.624, 23.041], [-0.299, 9.814, 23.04]]}, "structure_relaxed_in_r2scan": {"lattice_angstrom": [[4.37, 8.74, 0.0], [-8.74, 8.74, 0.0], [1.225, 0.231, 38.515]], "species": ["Mo", "Mo", "Mo", "Mo", "Mo", "Mo", "Mo", "Mo", "Ni", "Ni", "Ni", "Ni", "Ni", "Ni", "Ni", "Ni", "Ni", "Ni", "Ni", "Ni", "Ni", "Ni", "Ni", "Ni", "Ni", "Ni", "Ni", "Ni", "Ni", "Al", "Ni", "Ni", "Al", "Ni", "Ni", "Ni", "Ni", "Sb", "Ni", "Ni", "Al", "Ni", "Al", "Al", "Al", "Sb", "Sb", "Sb", "Ni", "Sb", "Ni", "Sb", "Al", "Al", "Al", "Al", "Al", "Al", "Sb", "Sb", "Sb", "Sb", "Sb", "Sb", "Al", "Al", "Al", "Al", "Al", "Al", "Sb", "Sb", "Sb", "Sb", "Sb", "Sb", "Al", "Al", "Al", "Al", "Al", "Al", "Sb", "Sb", "Sb", "Sb", "Sb", "Sb", "Al", "Al", "Al", "Al", "Al", "Al", "Sb", "Sb", "Sb", "Sb", "Sb", "Sb", "Al", "Al", "Al", "Al", "Al", "Al", "Sb", "Sb", "Sb", "Sb", "Sb", "Sb", "Al", "Al", "Al", "Al", "Al", "Al", "Sb", "Sb", "Sb", "Sb", "Sb", "Sb", "Al", "Al", "Al", "Al", "Al", "Sb", "Sb", "Al", "Sb", "Sb", "Ni", "Ni", "Sb", "Sb", "Al", "Al", "Al", "Al", "Al", "Al", "Ni", "Ni", "Ni", "Ni", "Ni", "Ni", "Ni", "Ni", "Ni", "Ni", "Ni", "Ni", "Ni", "Ni", "Ni", "Ni", "Ni", "Ni", "Ni", "Ni", "Ni", "Ni", "Ni", "Ni", "Mo", "Mo", "Mo", "Mo", "Mo", "Mo", "Mo", "Mo", "Ni", "Ni", "Ni", "Ni", "Ni", "Ni", "Ni", "Ni", "Ni", "Ni", "Ni", "Ni", "Ni", "Ni", "Ni", "Ni", "Ni", "Ni", "Ni", "Ni", "Ni", "Ni", "Ni", "Ni", "Ni", "Ni", "Ni", "Ni", "Ni", "Ni", "Ni", "Ni", "Mo", "Mo", "Mo", "Mo", "Mo", "Mo", "Mo", "Mo", "Ni", "Ni", "Ni", "Ni", "Ni", "Ni", "Ni", "Ni", "Ni", "Ni", "Ni", "Ni", "Ni", "Ni", "Ni", "Ni", "Ni", "Ni", "Ni", "Ni", "Ni", "Ni", "Ni", "Ni", "Ni", "Ni", "Ni", "Ni", "Ni", "Ni", "Ni", "Ni"], "cartesian_positions_angstrom": [[-4.97, 14.17, -14.791], [-2.811, 5.487, -14.713], [-3.888, 9.821, -14.706], [2.661, 9.808, -14.714], [-6.647, 7.619, -14.671], [1.032, 3.246, -14.693], [-0.062, 7.625, -14.669], [-1.173, 12.014, -14.665], [-6.26, 10.053, -13.932], [0.328, 10.056, -13.931], [1.4, 5.672, -13.927], [-1.339, 3.436, -13.894], [-2.394, 7.871, -13.873], [-5.178, 5.684, -13.857], [-4.619, 16.586, -13.86], [-3.517, 12.235, -13.841], [-4.79, 8.104, -13.134], [-3.692, 3.78, -13.128], [0.129, 1.475, -13.138], [-2.05, 10.268, -13.086], [1.788, 8.085, -13.099], [-0.988, 5.883, -13.078], [-5.811, 12.557, -13.081], [-3.207, 14.61, -13.048], [-4.483, 10.579, -12.368], [0.5, 3.938, -12.364], [-7.202, 8.388, -12.319], [-0.588, 8.39, -12.277], [-3.329, 6.2, -12.316], [-5.583, 14.919, -12.278], [-1.72, 12.734, -12.228], [2.178, 10.353, -12.2], [-0.166, 10.846, -11.678], [-6.723, 10.84, -11.617], [-2.944, 8.522, -11.543], [0.857, 6.265, -11.563], [-5.65, 6.408, -11.484], [-1.837, 3.955, -11.327], [3.745, 8.447, -11.201], [-4.187, 13.049, -11.141], [-2.801, 11.056, -10.907], [-4.162, 4.517, -10.808], [-1.491, 6.722, -10.717], [-0.1, 1.934, -10.78], [-3.51, 15.414, -10.756], [-5.394, 8.854, -10.692], [1.386, 8.492, -10.502], [2.023, 4.276, -10.297], [-3.773, 6.838, -9.716], [-1.883, 13.523, -9.571], [0.414, 6.13, -9.278], [-2.145, 9.068, -9.229], [4.066, 8.576, -8.854], [-4.434, 13.109, -8.704], [-3.374, 4.418, -8.581], [-0.778, 4.252, -8.479], [0.183, 8.705, -8.114], [-4.504, 8.746, -8.134], [-0.027, 2.023, -7.096], [0.024, 6.415, -6.834], [0.063, 11.089, -6.941], [-4.354, 6.417, -6.945], [-4.426, 11.074, -6.92], [-4.416, 15.28, -7.057], [-6.555, 6.555, -5.408], [-6.555, 10.925, -5.408], [2.185, 6.555, -5.408], [-2.185, 2.185, -5.408], [-2.185, 6.555, -5.408], [-2.185, 10.925, -5.408], [-6.555, 8.74, -3.863], [2.185, 4.37, -3.863], [2.185, 8.74, -3.863], [-2.185, 4.37, -3.863], [-2.185, 8.74, -3.863], [-2.185, 13.11, -3.863], [-4.37, 4.37, -2.318], [-4.37, 8.74, -2.318], [-4.37, 13.11, -2.318], [0.0, 0.0, -2.318], [0.0, 4.37, -2.318], [0.0, 8.74, -2.318], [-4.37, 6.555, -0.772], [-4.37, 10.925, -0.772], [-4.37, 15.295, -0.772], [0.0, 2.185, -0.772], [0.0, 6.555, -0.772], [0.0, 10.925, -0.772], [-2.185, 2.185, 0.772], [-2.185, 6.555, 0.772], [-2.185, 10.925, 0.772], [-6.555, 6.555, 0.772], [-6.555, 10.925, 0.772], [2.185, 6.555, 0.772], [-2.185, 4.37, 2.318], [-2.185, 8.74, 2.318], [-2.185, 13.11, 2.318], [-6.555, 8.74, 2.318], [2.185, 4.37, 2.318], [2.185, 8.74, 2.318], [0.0, 0.0, 3.863], [0.0, 4.37, 3.863], [0.0, 8.74, 3.863], [-4.37, 4.37, 3.863], [-4.37, 8.74, 3.863], [-4.37, 13.11, 3.863], [0.0, 2.185, 5.408], [0.0, 6.555, 5.408], [0.0, 10.925, 5.408], [-4.37, 6.555, 5.408], [-4.37, 10.925, 5.408], [-4.37, 15.295, 5.408], [-6.58, 6.554, 6.944], [-6.575, 11.029, 6.936], [2.204, 6.64, 7.003], [-2.172, 2.15, 7.007], [-2.175, 6.412, 6.948], [-2.189, 10.953, 6.914], [-2.1, 8.698, 8.302], [-6.402, 13.196, 8.469], [-6.696, 8.776, 8.385], [-2.244, 13.114, 8.508], [-2.03, 4.276, 8.641], [2.386, 8.792, 8.713], [-4.349, 9.028, 9.619], [-4.361, 4.38, 9.954], [0.015, 8.708, 9.927], [0.309, 3.868, 10.071], [0.241, 0.474, 10.456], [-5.304, 11.254, 10.814], [-5.183, 6.787, 10.952], [-3.292, 13.365, 11.032], [-1.007, 10.776, 11.43], [-0.079, 6.422, 11.475], [1.023, 2.316, 11.741], [-4.062, 8.912, 11.973], [-4.674, 15.524, 12.337], [-1.419, 2.538, 12.458], [-2.611, 6.991, 12.773], [-6.323, 9.068, 12.781], [-0.806, 13.466, 12.811], [1.413, 4.521, 12.828], [-3.517, 11.228, 12.869], [0.36, 8.964, 12.889], [0.086, 0.432, 13.192], [1.721, 6.97, 13.309], [0.61, 11.467, 13.358], [-3.133, 13.592, 13.399], [-1.066, 4.938, 13.405], [-2.055, 9.319, 13.432], [-5.886, 11.418, 13.459], [-4.871, 7.079, 13.5], [0.431, 2.842, 14.224], [-0.635, 7.26, 14.21], [-7.241, 7.281, 14.262], [2.167, 9.512, 14.231], [-5.495, 13.86, 14.25], [-3.363, 5.161, 14.298], [-4.442, 9.488, 14.317], [-1.679, 11.725, 14.321], [3.531, 7.554, 14.974], [-1.923, 3.202, 15.022], [-6.841, 9.702, 15.065], [0.823, 5.353, 15.058], [-2.98, 7.57, 15.09], [-4.072, 11.928, 15.092], [-1.359, 14.12, 15.104], [-0.241, 9.751, 15.088], [1.217, 7.778, 15.806], [-6.441, 12.142, 15.81], [-0.422, 1.183, 15.857], [-5.372, 7.769, 15.867], [-3.703, 14.328, 15.873], [-1.514, 5.572, 15.875], [-2.604, 9.962, 15.883], [0.137, 12.16, 15.88], [-0.059, 3.605, 16.613], [2.669, 5.819, 16.622], [-7.73, 7.992, 16.648], [-1.137, 7.999, 16.628], [1.596, 10.191, 16.632], [-4.982, 10.192, 16.649], [-3.875, 5.837, 16.665], [-2.24, 12.378, 16.674], [-4.608, 12.603, 17.451], [3.043, 8.213, 17.426], [-0.763, 10.431, 17.464], [-7.328, 10.414, 17.446], [-2.401, 3.862, 17.454], [-1.867, 14.792, 17.471], [0.33, 6.053, 17.442], [-3.506, 8.245, 17.462], [-4.233, 15.016, 18.246], [-0.945, 1.9, 18.228], [-0.392, 12.843, 18.25], [1.778, 4.09, 18.219], [-2.035, 6.289, 18.241], [-5.872, 8.466, 18.249], [0.7, 8.463, 18.214], [-3.133, 10.656, 18.249], [-2.748, 13.057, 19.038], [-8.219, 8.681, 19.03], [1.081, 10.871, 19.036], [-5.482, 10.87, 19.031], [-0.562, 4.313, 19.02], [-4.385, 6.507, 19.045], [2.167, 6.496, 19.032], [-1.649, 8.69, 19.025], [-2.37, 15.475, 19.839], [0.907, 2.356, 19.829], [-2.912, 4.544, 19.846], [-5.111, 13.271, 19.825], [-0.181, 6.732, 19.834], [-4.008, 8.912, 19.842], [2.543, 8.901, 19.829], [-1.277, 11.103, 19.851], [-4.728, 15.683, 20.647], [-1.446, 2.577, 20.639], [-0.894, 13.511, 20.644], [1.28, 4.763, 20.631], [-2.535, 6.956, 20.647], [-6.362, 9.14, 20.633], [0.192, 9.136, 20.632], [-3.635, 11.317, 20.65], [-3.246, 13.72, 21.424], [0.024, 0.612, 21.424], [0.577, 11.55, 21.446], [-5.982, 11.541, 21.436], [-1.058, 4.988, 21.427], [-4.885, 7.177, 21.446], [1.663, 7.165, 21.443], [-2.15, 9.359, 21.435], [-7.248, 7.423, 22.22], [0.403, 3.037, 22.217], [-3.427, 5.23, 22.235], [-5.625, 13.946, 22.213], [-0.69, 7.418, 22.227], [-4.514, 9.578, 22.228], [2.031, 9.581, 22.21], [-1.781, 11.792, 22.239], [-1.394, 14.194, 23.04], [-6.87, 9.804, 23.007], [-1.951, 3.28, 23.03], [-4.131, 12.0, 23.042], [0.764, 5.435, 23.043], [-3.043, 7.642, 23.042], [3.513, 7.632, 23.034], [-0.308, 9.826, 23.035]]}}, {"contact_face": "(211)", "contact_strains_percent": [4.4, -0.3], "area_angstrom2": 114.6, "formula": "Al55Mo20Ni97Sb48", "electron_barrier_eV": 0.9, "hole_barrier_eV": 0.67, "interface_energy_J_per_m2": 0.47, "rough_electron_barriers_at_the_semiconductors_upper_and_lower_faces_from_the_field_in_its_middle_eV": [0.96, 0.85], "k_mesh": [4, 2, 1], "largest_force_eV_per_angstrom": 0.051, "relaxation_settled": true, "thickest_mixed_layer_angstrom": 1.8, "contact_atoms": 117, "contact_atoms_over_3.6_angstrom_from_the_semiconductors": 55, "structure_from_the_learned_potential": {"lattice_angstrom": [[8.74, 0.0, 0.0], [0.0, 13.11, 0.0], [0.214, -2.791, 36.384]], "species": ["Ni", "Ni", "Ni", "Ni", "Ni", "Ni", "Ni", "Ni", "Ni", "Ni", "Ni", "Ni", "Ni", "Ni", "Ni", "Ni", "Mo", "Mo", "Mo", "Mo", "Ni", "Ni", "Ni", "Ni", "Al", "Al", "Ni", "Ni", "Ni", "Ni", "Ni", "Ni", "Ni", "Ni", "Ni", "Al", "Al", "Ni", "Ni", "Ni", "Al", "Al", "Sb", "Sb", "Sb", "Sb", "Sb", "Al", "Sb", "Al", "Al", "Al", "Al", "Al", "Al", "Sb", "Sb", "Sb", "Sb", "Sb", "Sb", "Al", "Al", "Al", "Al", "Al", "Al", "Sb", "Sb", "Sb", "Sb", "Sb", "Sb", "Al", "Al", "Al", "Al", "Al", "Al", "Sb", "Sb", "Sb", "Sb", "Sb", "Sb", "Al", "Al", "Al", "Al", "Al", "Al", "Sb", "Sb", "Sb", "Sb", "Sb", "Sb", "Al", "Al", "Al", "Al", "Al", "Al", "Sb", "Sb", "Sb", "Sb", "Sb", "Sb", "Al", "Al", "Al", "Al", "Al", "Al", "Sb", "Sb", "Sb", "Sb", "Sb", "Sb", "Al", "Al", "Al", "Al", "Al", "Al", "Sb", "Sb", "Ni", "Sb", "Sb", "Sb", "Sb", "Al", "Ni", "Al", "Al", "Al", "Al", "Al", "Ni", "Ni", "Ni", "Ni", "Ni", "Ni", "Ni", "Ni", "Ni", "Ni", "Ni", "Ni", "Ni", "Ni", "Ni", "Mo", "Mo", "Mo", "Mo", "Ni", "Ni", "Ni", "Ni", "Ni", "Ni", "Ni", "Ni", "Ni", "Ni", "Ni", "Ni", "Ni", "Ni", "Ni", "Ni", "Mo", "Mo", "Mo", "Mo", "Ni", "Ni", "Ni", "Ni", "Ni", "Ni", "Ni", "Ni", "Ni", "Ni", "Ni", "Ni", "Ni", "Ni", "Ni", "Ni", "Mo", "Mo", "Mo", "Mo", "Ni", "Ni", "Ni", "Ni", "Ni", "Ni", "Ni", "Ni", "Ni", "Ni", "Ni", "Ni", "Ni", "Ni", "Ni", "Ni", "Mo", "Mo", "Mo", "Mo"], "cartesian_positions_angstrom": [[8.474, 2.963, -15.008], [4.094, 3.011, -14.992], [6.248, 9.521, -14.965], [1.874, 9.535, -14.959], [5.487, 5.102, -14.676], [1.124, 5.057, -14.648], [7.697, 11.621, -14.567], [3.34, 11.651, -14.568], [4.806, 0.559, -14.183], [0.42, 0.55, -14.161], [6.943, 7.171, -14.149], [2.556, 7.202, -14.132], [6.296, 2.667, -13.875], [8.431, 9.263, -13.813], [4.031, 9.312, -13.823], [1.919, 2.704, -13.816], [1.143, 11.367, -13.439], [7.656, 4.82, -13.462], [5.522, 11.342, -13.441], [3.246, 4.89, -13.393], [4.756, 6.886, -13.008], [0.394, 6.787, -12.97], [2.563, 0.337, -12.909], [6.996, 0.291, -12.878], [4.114, 2.33, -12.6], [8.541, 2.27, -12.569], [6.212, 8.96, -12.474], [1.818, 9.042, -12.43], [5.43, 4.455, -12.372], [1.036, 4.469, -12.257], [7.764, 10.997, -12.104], [3.319, 11.16, -12.065], [6.846, 6.518, -11.751], [4.81, 0.109, -11.731], [2.457, 6.604, -11.619], [3.988, 8.639, -11.581], [8.345, 8.512, -11.552], [6.332, 2.382, -11.526], [0.296, 13.082, -11.371], [1.957, 2.254, -11.413], [1.133, 10.816, -10.85], [4.573, 5.996, -10.803], [5.583, 10.834, -10.663], [2.628, 0.139, -10.243], [6.82, 4.415, -10.157], [6.772, 0.548, -10.07], [2.244, 4.375, -10.058], [6.28, 8.054, -10.04], [1.922, 8.348, -9.756], [0.274, 13.093, -8.708], [4.314, 8.692, -8.472], [4.523, 4.386, -8.498], [8.298, 8.729, -8.488], [4.61, 0.0, -8.437], [0.142, 4.416, -8.392], [4.392, 2.206, -6.959], [4.358, 6.525, -6.906], [4.372, 10.906, -6.95], [0.043, 2.128, -7.015], [-0.028, 6.595, -6.906], [-0.018, 10.968, -7.049], [6.555, 10.925, -5.408], [6.555, 2.185, -5.408], [6.555, 6.555, -5.408], [2.185, 10.925, -5.408], [2.185, 2.185, -5.408], [2.185, 6.555, -5.408], [6.555, 0.0, -3.863], [6.555, 4.37, -3.863], [6.555, 8.74, -3.863], [2.185, 0.0, -3.863], [2.185, 4.37, -3.863], [2.185, 8.74, -3.863], [0.0, 8.74, -2.318], [0.0, 13.11, -2.318], [0.0, 4.37, -2.318], [4.37, 8.74, -2.318], [4.37, 13.11, -2.318], [4.37, 4.37, -2.318], [0.0, 10.925, -0.772], [0.0, 2.185, -0.772], [0.0, 6.555, -0.772], [4.37, 10.925, -0.772], [4.37, 2.185, -0.772], [4.37, 6.555, -0.772], [2.185, 6.555, 0.772], [2.185, 10.925, 0.772], [2.185, 2.185, 0.772], [6.555, 6.555, 0.772], [6.555, 10.925, 0.772], [6.555, 2.185, 0.772], [2.185, 8.74, 2.318], [2.185, 0.0, 2.318], [2.185, 4.37, 2.318], [6.555, 8.74, 2.318], [6.555, 0.0, 2.318], [6.555, 4.37, 2.318], [4.37, 4.37, 3.863], [4.37, 8.74, 3.863], [4.37, 13.11, 3.863], [0.0, 4.37, 3.863], [0.0, 8.74, 3.863], [0.0, 13.11, 3.863], [4.37, 6.555, 5.408], [4.37, 10.925, 5.408], [4.37, 2.185, 5.408], [0.0, 6.555, 5.408], [0.0, 10.925, 5.408], [0.0, 2.185, 5.408], [6.562, 2.195, 6.917], [6.54, 6.622, 6.97], [6.559, 10.873, 6.981], [2.177, 2.118, 6.901], [2.204, 6.586, 6.931], [2.165, 10.852, 6.988], [2.228, 4.325, 8.322], [6.736, 4.398, 8.419], [6.49, 0.001, 8.44], [2.169, -0.033, 8.498], [2.139, 8.686, 8.609], [6.521, 8.76, 8.704], [4.472, 4.361, 9.715], [0.168, 5.11, 9.875], [8.666, 0.162, 9.939], [4.353, 13.097, 10.043], [0.01, 7.84, 10.104], [4.287, 8.744, 10.25], [-0.002, 2.456, 11.406], [4.373, 2.304, 11.446], [7.057, 8.98, 11.446], [3.683, 6.164, 11.512], [3.407, 11.075, 11.743], [8.308, 11.345, 11.818], [7.048, 6.413, 12.152], [1.434, 4.819, 12.28], [4.979, 13.014, 12.436], [0.106, 8.664, 12.982], [4.307, 8.447, 13.006], [6.53, 1.968, 13.052], [2.133, 2.053, 13.088], [5.926, 10.667, 13.182], [3.544, 4.126, 13.263], [7.948, 4.198, 13.29], [1.48, 10.704, 13.309], [7.202, 12.772, 13.689], [5.02, 6.163, 13.699], [2.843, 12.798, 13.729], [0.536, 6.368, 13.766], [6.518, 8.333, 13.979], [8.674, 1.797, 14.073], [4.304, 1.777, 14.092], [2.122, 8.358, 14.181], [3.645, 10.411, 14.388], [5.745, 3.874, 14.468], [8.016, 10.466, 14.491], [1.357, 3.929, 14.521], [2.795, 5.995, 14.849], [0.664, 12.565, 14.877], [5.028, 12.595, 14.954], [7.189, 5.947, 14.998], [4.321, 8.05, 15.339], [8.665, 8.126, 15.368], [2.117, 1.499, 15.364], [6.508, 1.505, 15.363], [5.803, 10.178, 15.649], [3.562, 3.615, 15.675], [7.939, 3.617, 15.696], [1.431, 10.188, 15.703], [4.987, 5.715, 16.111], [7.219, 12.264, 16.125], [2.853, 12.246, 16.126], [0.642, 5.727, 16.156], [6.473, 7.829, 16.502], [8.673, 1.247, 16.506], [4.295, 1.259, 16.518], [2.116, 7.8, 16.539], [1.369, 3.339, 16.94], [3.593, 9.899, 16.888], [5.73, 3.36, 16.896], [7.946, 9.919, 16.928], [2.83, 5.456, 17.304], [5.042, 11.995, 17.356], [7.196, 5.442, 17.371], [0.673, 12.015, 17.313], [4.303, 7.545, 17.737], [6.487, 0.982, 17.739], [8.659, 7.539, 17.742], [2.125, 0.978, 17.746], [7.913, 3.084, 18.13], [1.387, 9.642, 18.134], [3.548, 3.093, 18.134], [5.753, 9.655, 18.13], [0.63, 5.175, 18.558], [2.849, 11.722, 18.546], [4.994, 5.186, 18.539], [7.216, 11.732, 18.553], [8.67, 0.718, 18.936], [2.098, 7.267, 18.955], [4.3, 0.729, 18.957], [6.469, 7.278, 18.954], [1.365, 2.83, 19.354], [3.57, 9.385, 19.358], [5.732, 2.841, 19.334], [7.941, 9.371, 19.366], [2.814, 4.921, 19.764], [5.036, 11.473, 19.784], [7.186, 4.91, 19.782], [0.669, 11.459, 19.761], [6.484, 0.461, 20.159], [8.639, 7.014, 20.178], [2.11, 0.45, 20.17], [4.265, 7.029, 20.17], [7.898, 2.555, 20.544], [1.372, 9.094, 20.552], [3.518, 2.568, 20.568], [5.74, 9.094, 20.545], [7.219, 11.175, 20.993], [0.621, 4.656, 20.997], [2.84, 11.21, 20.994], [4.985, 4.675, 20.962]]}, "structure_relaxed_in_r2scan": {"lattice_angstrom": [[8.74, 0.0, 0.0], [0.0, 13.11, 0.0], [0.207, -2.818, 36.39]], "species": ["Ni", "Ni", "Ni", "Ni", "Ni", "Ni", "Ni", "Ni", "Ni", "Ni", "Ni", "Ni", "Ni", "Ni", "Ni", "Ni", "Mo", "Mo", "Mo", "Mo", "Ni", "Ni", "Ni", "Ni", "Al", "Al", "Ni", "Ni", "Ni", "Ni", "Ni", "Ni", "Ni", "Ni", "Ni", "Al", "Al", "Ni", "Ni", "Ni", "Al", "Al", "Sb", "Sb", "Sb", "Sb", "Sb", "Al", "Sb", "Al", "Al", "Al", "Al", "Al", "Al", "Sb", "Sb", "Sb", "Sb", "Sb", "Sb", "Al", "Al", "Al", "Al", "Al", "Al", "Sb", "Sb", "Sb", "Sb", "Sb", "Sb", "Al", "Al", "Al", "Al", "Al", "Al", "Sb", "Sb", "Sb", "Sb", "Sb", "Sb", "Al", "Al", "Al", "Al", "Al", "Al", "Sb", "Sb", "Sb", "Sb", "Sb", "Sb", "Al", "Al", "Al", "Al", "Al", "Al", "Sb", "Sb", "Sb", "Sb", "Sb", "Sb", "Al", "Al", "Al", "Al", "Al", "Al", "Sb", "Sb", "Sb", "Sb", "Sb", "Sb", "Al", "Al", "Al", "Al", "Al", "Al", "Sb", "Sb", "Ni", "Sb", "Sb", "Sb", "Sb", "Al", "Ni", "Al", "Al", "Al", "Al", "Al", "Ni", "Ni", "Ni", "Ni", "Ni", "Ni", "Ni", "Ni", "Ni", "Ni", "Ni", "Ni", "Ni", "Ni", "Ni", "Mo", "Mo", "Mo", "Mo", "Ni", "Ni", "Ni", "Ni", "Ni", "Ni", "Ni", "Ni", "Ni", "Ni", "Ni", "Ni", "Ni", "Ni", "Ni", "Ni", "Mo", "Mo", "Mo", "Mo", "Ni", "Ni", "Ni", "Ni", "Ni", "Ni", "Ni", "Ni", "Ni", "Ni", "Ni", "Ni", "Ni", "Ni", "Ni", "Ni", "Mo", "Mo", "Mo", "Mo", "Ni", "Ni", "Ni", "Ni", "Ni", "Ni", "Ni", "Ni", "Ni", "Ni", "Ni", "Ni", "Ni", "Ni", "Ni", "Ni", "Mo", "Mo", "Mo", "Mo"], "cartesian_positions_angstrom": [[8.466, 2.96, -15.014], [4.085, 3.025, -15.002], [6.25, 9.535, -14.969], [1.881, 9.54, -14.967], [5.474, 5.13, -14.669], [1.109, 5.069, -14.647], [7.684, 11.633, -14.572], [3.325, 11.672, -14.57], [4.813, 0.569, -14.191], [0.425, 0.553, -14.182], [6.958, 7.172, -14.141], [2.566, 7.199, -14.14], [6.285, 2.668, -13.896], [8.439, 9.272, -13.831], [4.028, 9.33, -13.825], [1.913, 2.717, -13.831], [1.139, 11.359, -13.442], [7.656, 4.807, -13.46], [5.516, 11.358, -13.445], [3.237, 4.876, -13.39], [4.744, 6.885, -13.011], [0.399, 6.783, -12.97], [2.549, 0.348, -12.917], [7.008, 0.288, -12.884], [4.132, 2.327, -12.623], [8.57, 2.249, -12.586], [6.193, 8.956, -12.475], [1.817, 9.01, -12.442], [5.415, 4.47, -12.376], [1.031, 4.49, -12.246], [7.762, 11.003, -12.118], [3.316, 11.193, -12.051], [6.861, 6.522, -11.747], [4.849, 0.126, -11.7], [2.469, 6.589, -11.618], [3.975, 8.666, -11.593], [8.341, 8.524, -11.596], [6.381, 2.439, -11.561], [0.324, 13.064, -11.341], [1.994, 2.308, -11.431], [1.139, 10.782, -10.854], [4.59, 6.021, -10.811], [5.583, 10.849, -10.688], [2.639, 0.195, -10.28], [6.827, 4.429, -10.166], [6.828, 0.624, -10.109], [2.264, 4.385, -10.049], [6.266, 8.078, -10.059], [1.887, 8.321, -9.746], [0.289, 13.046, -8.736], [4.316, 8.7, -8.477], [4.537, 4.372, -8.491], [8.25, 8.716, -8.461], [4.647, -0.033, -8.5], [0.145, 4.405, -8.388], [4.4, 2.172, -6.977], [4.354, 6.523, -6.903], [4.373, 10.907, -6.952], [0.046, 2.103, -7.022], [-0.028, 6.581, -6.894], [-0.02, 10.95, -7.026], [6.555, 10.925, -5.408], [6.555, 2.185, -5.408], [6.555, 6.555, -5.408], [2.185, 10.925, -5.408], [2.185, 2.185, -5.408], [2.185, 6.555, -5.408], [6.555, 0.0, -3.863], [6.555, 4.37, -3.863], [6.555, 8.74, -3.863], [2.185, 0.0, -3.863], [2.185, 4.37, -3.863], [2.185, 8.74, -3.863], [0.0, 8.74, -2.318], [0.0, 13.11, -2.318], [0.0, 4.37, -2.318], [4.37, 8.74, -2.318], [4.37, 13.11, -2.318], [4.37, 4.37, -2.318], [0.0, 10.925, -0.772], [0.0, 2.185, -0.772], [0.0, 6.555, -0.772], [4.37, 10.925, -0.772], [4.37, 2.185, -0.772], [4.37, 6.555, -0.772], [2.185, 6.555, 0.772], [2.185, 10.925, 0.772], [2.185, 2.185, 0.772], [6.555, 6.555, 0.772], [6.555, 10.925, 0.772], [6.555, 2.185, 0.772], [2.185, 8.74, 2.318], [2.185, 0.0, 2.318], [2.185, 4.37, 2.318], [6.555, 8.74, 2.318], [6.555, 0.0, 2.318], [6.555, 4.37, 2.318], [4.37, 4.37, 3.863], [4.37, 8.74, 3.863], [4.37, 13.11, 3.863], [0.0, 4.37, 3.863], [0.0, 8.74, 3.863], [0.0, 13.11, 3.863], [4.37, 6.555, 5.408], [4.37, 10.925, 5.408], [4.37, 2.185, 5.408], [0.0, 6.555, 5.408], [0.0, 10.925, 5.408], [0.0, 2.185, 5.408], [6.558, 2.187, 6.927], [6.539, 6.617, 6.974], [6.564, 10.879, 6.979], [2.179, 2.123, 6.911], [2.21, 6.6, 6.946], [2.169, 10.848, 7.001], [2.231, 4.332, 8.334], [6.737, 4.396, 8.419], [6.476, -0.006, 8.449], [2.145, -0.028, 8.504], [2.17, 8.696, 8.649], [6.572, 8.757, 8.673], [4.477, 4.382, 9.735], [0.16, 5.127, 9.863], [8.646, 0.141, 9.963], [4.328, 13.094, 10.056], [0.007, 7.838, 10.125], [4.37, 8.797, 10.275], [0.01, 2.463, 11.416], [4.385, 2.307, 11.451], [6.952, 8.988, 11.417], [3.673, 6.182, 11.533], [3.373, 11.082, 11.752], [8.259, 11.317, 11.808], [7.049, 6.448, 12.184], [1.435, 4.808, 12.305], [5.009, 12.988, 12.422], [0.08, 8.664, 12.967], [4.343, 8.457, 13.025], [6.532, 1.963, 13.046], [2.133, 2.046, 13.077], [5.928, 10.667, 13.199], [3.533, 4.14, 13.278], [7.933, 4.219, 13.284], [1.455, 10.702, 13.292], [7.214, 12.774, 13.686], [5.016, 6.156, 13.71], [2.841, 12.793, 13.711], [0.553, 6.385, 13.767], [6.535, 8.345, 13.999], [8.676, 1.795, 14.075], [4.305, 1.802, 14.102], [2.135, 8.371, 14.178], [3.649, 10.451, 14.362], [5.747, 3.878, 14.477], [8.021, 10.48, 14.484], [1.351, 3.923, 14.526], [2.799, 5.997, 14.868], [0.676, 12.582, 14.881], [5.033, 12.622, 14.949], [7.187, 5.934, 15.008], [4.322, 8.049, 15.343], [8.678, 8.133, 15.354], [2.118, 1.496, 15.355], [6.513, 1.513, 15.358], [5.784, 10.19, 15.646], [3.551, 3.618, 15.68], [7.931, 3.616, 15.698], [1.428, 10.201, 15.699], [5.004, 5.709, 16.117], [7.229, 12.261, 16.122], [2.872, 12.239, 16.13], [0.652, 5.72, 16.151], [6.474, 7.835, 16.504], [8.67, 1.258, 16.508], [4.29, 1.262, 16.515], [2.104, 7.814, 16.541], [1.372, 3.349, 16.952], [3.587, 9.899, 16.897], [5.73, 3.365, 16.913], [7.944, 9.919, 16.929], [2.831, 5.448, 17.303], [5.047, 11.993, 17.346], [7.196, 5.431, 17.367], [0.674, 12.016, 17.307], [4.289, 7.548, 17.738], [6.473, 0.984, 17.738], [8.651, 7.537, 17.737], [2.11, 0.983, 17.745], [7.92, 3.076, 18.14], [1.388, 9.638, 18.134], [3.553, 3.082, 18.139], [5.757, 9.648, 18.131], [0.63, 5.182, 18.566], [2.847, 11.725, 18.546], [4.989, 5.191, 18.552], [7.213, 11.732, 18.554], [8.66, 0.712, 18.936], [2.097, 7.27, 18.956], [4.289, 0.724, 18.953], [6.465, 7.277, 18.95], [1.365, 2.811, 19.347], [3.562, 9.376, 19.353], [5.731, 2.825, 19.332], [7.936, 9.351, 19.354], [2.809, 4.924, 19.764], [5.026, 11.474, 19.777], [7.177, 4.912, 19.782], [0.666, 11.452, 19.754], [6.48, 0.446, 20.159], [8.646, 7.002, 20.173], [2.106, 0.44, 20.166], [4.272, 7.024, 20.172], [7.89, 2.55, 20.566], [1.364, 9.084, 20.558], [3.507, 2.566, 20.58], [5.735, 9.09, 20.548], [7.221, 11.165, 20.978], [0.617, 4.629, 20.99], [2.845, 11.206, 20.988], [4.983, 4.658, 20.956]]}}, {"contact_face": "(110)", "contact_strains_percent": [5.9, -4.2], "area_angstrom2": 114.6, "formula": "Al57Mo24Ni127Sb48", "electron_barrier_eV": 0.98, "hole_barrier_eV": 0.59, "interface_energy_J_per_m2": 0.22, "rough_electron_barriers_at_the_semiconductors_upper_and_lower_faces_from_the_field_in_its_middle_eV": [1.25, 0.72], "k_mesh": [4, 2, 1], "largest_force_eV_per_angstrom": 0.05, "relaxation_settled": true, "thickest_mixed_layer_angstrom": 3.2, "contact_atoms": 151, "contact_atoms_over_3.6_angstrom_from_the_semiconductors": 76, "structure_from_the_learned_potential": {"lattice_angstrom": [[8.74, 0.0, 0.0], [0.0, 13.11, 0.0], [-2.504, 5.822, 39.77]], "species": ["Mo", "Mo", "Mo", "Mo", "Mo", "Mo", "Mo", "Mo", "Ni", "Ni", "Ni", "Ni", "Ni", "Ni", "Ni", "Ni", "Ni", "Ni", "Ni", "Ni", "Ni", "Ni", "Ni", "Ni", "Ni", "Ni", "Ni", "Ni", "Ni", "Ni", "Ni", "Ni", "Al", "Ni", "Al", "Al", "Ni", "Ni", "Ni", "Ni", "Al", "Al", "Al", "Al", "Al", "Ni", "Ni", "Ni", "Sb", "Sb", "Sb", "Sb", "Sb", "Sb", "Al", "Al", "Al", "Al", "Al", "Al", "Sb", "Sb", "Sb", "Sb", "Sb", "Sb", "Al", "Al", "Al", "Al", "Al", "Al", "Sb", "Sb", "Sb", "Sb", "Sb", "Sb", "Al", "Al", "Al", "Al", "Al", "Al", "Sb", "Sb", "Sb", "Sb", "Sb", "Sb", "Al", "Al", "Al", "Al", "Al", "Al", "Sb", "Sb", "Sb", "Sb", "Sb", "Sb", "Al", "Al", "Al", "Al", "Al", "Al", "Sb", "Sb", "Sb", "Sb", "Sb", "Sb", "Al", "Al", "Al", "Al", "Al", "Al", "Sb", "Sb", "Sb", "Sb", "Sb", "Sb", "Al", "Al", "Al", "Al", "Al", "Ni", "Sb", "Sb", "Ni", "Al", "Sb", "Ni", "Sb", "Sb", "Sb", "Ni", "Ni", "Ni", "Ni", "Ni", "Al", "Ni", "Ni", "Ni", "Al", "Ni", "Al", "Al", "Al", "Al", "Ni", "Ni", "Ni", "Al", "Ni", "Ni", "Ni", "Ni", "Ni", "Ni", "Ni", "Ni", "Ni", "Ni", "Ni", "Ni", "Ni", "Ni", "Ni", "Ni", "Mo", "Mo", "Mo", "Mo", "Mo", "Mo", "Mo", "Mo", "Ni", "Ni", "Ni", "Ni", "Ni", "Ni", "Ni", "Ni", "Ni", "Ni", "Ni", "Ni", "Ni", "Ni", "Ni", "Ni", "Ni", "Ni", "Ni", "Ni", "Ni", "Ni", "Ni", "Ni", "Ni", "Ni", "Ni", "Ni", "Ni", "Ni", "Ni", "Ni", "Mo", "Mo", "Mo", "Mo", "Mo", "Mo", "Mo", "Mo", "Ni", "Ni", "Ni", "Ni", "Ni", "Ni", "Ni", "Ni", "Ni", "Ni", "Ni", "Ni", "Ni", "Ni", "Ni", "Ni", "Ni", "Ni", "Ni", "Ni", "Ni", "Ni", "Ni", "Ni", "Ni", "Ni", "Ni", "Ni", "Ni", "Ni", "Ni", "Ni"], "cartesian_positions_angstrom": [[6.674, 8.853, -15.482], [4.469, 2.286, -15.468], [3.398, 5.536, -15.474], [0.111, 2.265, -15.444], [7.77, 5.551, -15.458], [2.308, 8.827, -15.417], [1.193, 12.146, -15.377], [5.542, 12.152, -15.373], [0.032, 7.858, -14.736], [5.531, 4.621, -14.708], [6.559, 1.295, -14.617], [7.647, 11.168, -14.618], [2.186, 1.32, -14.623], [3.266, 11.153, -14.582], [4.402, 7.929, -14.609], [1.112, 4.539, -14.616], [7.577, 3.576, -13.902], [6.503, 6.924, -13.9], [1.025, 10.189, -13.862], [3.173, 3.565, -13.877], [5.41, 10.169, -13.842], [2.133, 6.812, -13.861], [4.208, 0.421, -13.778], [8.625, 0.34, -13.77], [5.383, 2.782, -13.183], [4.368, 5.988, -13.154], [7.507, 9.193, -13.076], [8.648, 5.957, -13.077], [6.331, 12.56, -12.989], [0.88, 2.506, -13.018], [2.006, 12.57, -12.922], [3.06, 9.166, -12.922], [0.804, 8.154, -12.472], [6.369, 4.937, -12.333], [4.072, 11.378, -12.305], [8.522, 11.419, -12.266], [5.22, 8.302, -12.246], [7.342, 1.734, -12.224], [1.95, 4.918, -12.222], [2.891, 1.958, -11.888], [4.207, 4.123, -11.699], [8.438, 3.99, -11.669], [5.056, 1.149, -11.653], [3.117, 7.039, -11.606], [7.198, 7.099, -11.587], [6.304, 10.656, -11.554], [0.397, 0.498, -11.254], [8.406, 9.262, -10.741], [2.652, 12.963, -10.403], [2.185, 9.302, -10.264], [6.801, 12.802, -10.242], [2.07, 3.629, -10.043], [6.089, 8.9, -9.879], [6.482, 4.963, -9.822], [0.308, 0.019, -8.73], [4.587, -0.012, -8.538], [4.234, 4.32, -8.499], [8.642, 8.769, -8.482], [8.68, 4.275, -8.44], [3.99, 8.746, -8.301], [4.398, 2.152, -6.972], [4.309, 6.498, -6.935], [4.37, 10.974, -6.917], [-0.004, 2.074, -6.977], [0.03, 6.547, -6.99], [0.033, 10.991, -7.008], [6.555, 10.925, -5.408], [6.555, 2.185, -5.408], [6.555, 6.555, -5.408], [2.185, 10.925, -5.408], [2.185, 2.185, -5.408], [2.185, 6.555, -5.408], [6.555, 0.0, -3.863], [6.555, 4.37, -3.863], [6.555, 8.74, -3.863], [2.185, 0.0, -3.863], [2.185, 4.37, -3.863], [2.185, 8.74, -3.863], [0.0, 8.74, -2.318], [0.0, 13.11, -2.318], [0.0, 4.37, -2.318], [4.37, 8.74, -2.318], [4.37, 13.11, -2.318], [4.37, 4.37, -2.318], [0.0, 10.925, -0.772], [0.0, 2.185, -0.772], [0.0, 6.555, -0.772], [4.37, 10.925, -0.772], [4.37, 2.185, -0.772], [4.37, 6.555, -0.772], [2.185, 6.555, 0.772], [2.185, 10.925, 0.772], [2.185, 2.185, 0.772], [6.555, 6.555, 0.772], [6.555, 10.925, 0.772], [6.555, 2.185, 0.772], [2.185, 8.74, 2.318], [2.185, 0.0, 2.318], [2.185, 4.37, 2.318], [6.555, 8.74, 2.318], [6.555, 0.0, 2.318], [6.555, 4.37, 2.318], [4.37, 4.37, 3.863], [4.37, 8.74, 3.863], [4.37, 13.11, 3.863], [0.0, 4.37, 3.863], [0.0, 8.74, 3.863], [0.0, 13.11, 3.863], [4.37, 6.555, 5.408], [4.37, 10.925, 5.408], [4.37, 2.185, 5.408], [0.0, 6.555, 5.408], [0.0, 10.925, 5.408], [0.0, 2.185, 5.408], [6.551, 2.152, 6.946], [6.551, 6.526, 6.978], [6.551, 10.764, 6.886], [2.181, 2.203, 6.987], [2.191, 6.756, 6.934], [2.176, 10.807, 7.04], [6.675, 12.997, 8.315], [2.272, 4.522, 8.392], [6.649, 8.697, 8.521], [2.179, 0.003, 8.516], [2.01, 8.713, 8.716], [6.463, 4.271, 8.564], [4.422, 8.359, 9.958], [0.032, 5.031, 9.708], [4.469, 13.039, 9.964], [4.25, 4.957, 10.154], [0.408, 0.258, 10.575], [6.907, 12.482, 10.696], [7.887, 10.143, 11.043], [3.669, 10.75, 11.308], [6.134, 3.917, 11.307], [6.361, 1.474, 11.35], [7.254, 6.606, 11.395], [4.776, 6.751, 11.628], [3.462, 2.186, 11.596], [8.6, 3.338, 11.751], [2.283, 6.48, 12.005], [5.57, 9.366, 12.203], [1.374, 9.89, 12.294], [4.082, 4.533, 12.57], [8.476, 12.49, 12.639], [1.134, 1.436, 12.611], [6.179, 11.76, 12.988], [7.731, 8.453, 12.988], [0.107, 5.498, 13.108], [3.358, 8.574, 13.033], [2.128, 12.156, 13.164], [5.369, 2.299, 13.237], [6.404, 4.512, 13.71], [2.034, 4.094, 13.806], [5.419, 7.552, 13.837], [7.462, 1.155, 13.863], [4.167, 10.868, 13.87], [1.082, 7.722, 13.879], [3.149, 1.18, 13.953], [8.561, 10.548, 13.93], [3.18, 6.455, 14.502], [8.545, 3.35, 14.521], [6.345, 9.82, 14.634], [5.252, 0.182, 14.645], [7.519, 6.695, 14.721], [2.036, 9.955, 14.689], [0.873, 0.292, 14.768], [4.163, 3.57, 14.817], [7.403, 12.212, 15.298], [0.885, 5.667, 15.452], [4.133, 8.915, 15.457], [6.303, 2.511, 15.499], [3.001, 12.303, 15.489], [5.279, 5.718, 15.525], [1.902, 2.467, 15.588], [8.48, 8.884, 15.547], [1.886, 7.953, 16.226], [5.13, 11.299, 16.205], [7.365, 4.728, 16.322], [4.033, 1.492, 16.313], [2.951, 4.778, 16.409], [6.249, 7.998, 16.394], [8.396, 1.53, 16.408], [0.789, 11.333, 16.348], [5.052, 3.774, 17.162], [6.143, 0.463, 17.038], [0.682, 3.795, 17.147], [3.966, 7.037, 17.094], [7.237, 10.349, 17.038], [1.763, 0.498, 17.132], [8.351, 6.987, 17.136], [2.874, 10.302, 17.056], [2.758, 2.792, 17.96], [3.852, 12.615, 17.887], [7.107, 2.809, 17.97], [1.668, 6.099, 17.953], [4.945, 9.382, 17.898], [8.199, 12.626, 17.912], [6.042, 6.04, 17.945], [0.586, 9.329, 17.876], [4.857, 1.8, 18.703], [5.943, 11.647, 18.658], [0.488, 1.846, 18.738], [3.777, 5.119, 18.738], [7.058, 8.394, 18.697], [1.575, 11.641, 18.69], [8.127, 5.08, 18.733], [2.674, 8.374, 18.674], [2.556, 0.838, 19.518], [3.644, 10.675, 19.497], [6.924, 0.843, 19.515], [1.473, 4.14, 19.54], [4.754, 7.421, 19.495], [8.022, 10.673, 19.476], [5.828, 4.12, 19.559], [0.369, 7.4, 19.521], [4.647, 12.967, 20.297], [5.742, 9.712, 20.303], [0.278, 12.979, 20.32], [3.558, 3.148, 20.342], [6.837, 6.428, 20.33], [1.369, 9.687, 20.291], [7.922, 3.15, 20.368], [2.472, 6.439, 20.332], [5.644, 2.169, 21.145], [6.745, 11.989, 21.102], [1.279, 2.181, 21.149], [4.564, 5.466, 21.141], [7.832, 8.725, 21.116], [2.366, 11.998, 21.115], [0.188, 5.446, 21.142], [3.467, 8.72, 21.11], [3.346, 1.199, 21.927], [4.44, 11.024, 21.925], [7.718, 1.188, 21.952], [2.261, 4.493, 21.956], [5.54, 7.747, 21.924], [8.817, 11.016, 21.907], [6.63, 4.498, 21.968], [1.16, 7.744, 21.928], [5.451, 0.207, 22.684], [6.544, 10.04, 22.704], [1.084, 0.23, 22.72], [4.354, 3.542, 22.736], [7.64, 6.771, 22.719], [2.179, 10.047, 22.688], [8.723, 3.513, 22.752], [3.267, 6.771, 22.722], [3.155, 12.382, 23.512], [4.249, 9.056, 23.498], [7.537, 12.326, 23.508], [2.06, 2.564, 23.554], [5.332, 5.815, 23.56], [8.612, 9.079, 23.505], [6.434, 2.553, 23.534], [0.957, 5.804, 23.552]]}, "structure_relaxed_in_r2scan": {"lattice_angstrom": [[8.74, 0.0, 0.0], [0.0, 13.11, 0.0], [-2.484, 5.82, 39.753]], "species": ["Mo", "Mo", "Mo", "Mo", "Mo", "Mo", "Mo", "Mo", "Ni", "Ni", "Ni", "Ni", "Ni", "Ni", "Ni", "Ni", "Ni", "Ni", "Ni", "Ni", "Ni", "Ni", "Ni", "Ni", "Ni", "Ni", "Ni", "Ni", "Ni", "Ni", "Ni", "Ni", "Al", "Ni", "Al", "Al", "Ni", "Ni", "Ni", "Ni", "Al", "Al", "Al", "Al", "Al", "Ni", "Ni", "Ni", "Sb", "Sb", "Sb", "Sb", "Sb", "Sb", "Al", "Al", "Al", "Al", "Al", "Al", "Sb", "Sb", "Sb", "Sb", "Sb", "Sb", "Al", "Al", "Al", "Al", "Al", "Al", "Sb", "Sb", "Sb", "Sb", "Sb", "Sb", "Al", "Al", "Al", "Al", "Al", "Al", "Sb", "Sb", "Sb", "Sb", "Sb", "Sb", "Al", "Al", "Al", "Al", "Al", "Al", "Sb", "Sb", "Sb", "Sb", "Sb", "Sb", "Al", "Al", "Al", "Al", "Al", "Al", "Sb", "Sb", "Sb", "Sb", "Sb", "Sb", "Al", "Al", "Al", "Al", "Al", "Al", "Sb", "Sb", "Sb", "Sb", "Sb", "Sb", "Al", "Al", "Al", "Al", "Al", "Ni", "Sb", "Sb", "Ni", "Al", "Sb", "Ni", "Sb", "Sb", "Sb", "Ni", "Ni", "Ni", "Ni", "Ni", "Al", "Ni", "Ni", "Ni", "Al", "Ni", "Al", "Al", "Al", "Al", "Ni", "Ni", "Ni", "Al", "Ni", "Ni", "Ni", "Ni", "Ni", "Ni", "Ni", "Ni", "Ni", "Ni", "Ni", "Ni", "Ni", "Ni", "Ni", "Ni", "Mo", "Mo", "Mo", "Mo", "Mo", "Mo", "Mo", "Mo", "Ni", "Ni", "Ni", "Ni", "Ni", "Ni", "Ni", "Ni", "Ni", "Ni", "Ni", "Ni", "Ni", "Ni", "Ni", "Ni", "Ni", "Ni", "Ni", "Ni", "Ni", "Ni", "Ni", "Ni", "Ni", "Ni", "Ni", "Ni", "Ni", "Ni", "Ni", "Ni", "Mo", "Mo", "Mo", "Mo", "Mo", "Mo", "Mo", "Mo", "Ni", "Ni", "Ni", "Ni", "Ni", "Ni", "Ni", "Ni", "Ni", "Ni", "Ni", "Ni", "Ni", "Ni", "Ni", "Ni", "Ni", "Ni", "Ni", "Ni", "Ni", "Ni", "Ni", "Ni", "Ni", "Ni", "Ni", "Ni", "Ni", "Ni", "Ni", "Ni"], "cartesian_positions_angstrom": [[6.67, 8.872, -15.485], [4.459, 2.295, -15.477], [3.393, 5.544, -15.48], [0.112, 2.27, -15.449], [7.76, 5.557, -15.467], [2.298, 8.836, -15.425], [1.188, 12.163, -15.375], [5.534, 12.154, -15.365], [0.019, 7.865, -14.734], [5.51, 4.628, -14.695], [6.545, 1.304, -14.605], [7.634, 11.167, -14.599], [2.174, 1.318, -14.621], [3.248, 11.147, -14.58], [4.394, 7.936, -14.618], [1.099, 4.543, -14.6], [7.568, 3.578, -13.909], [6.498, 6.922, -13.906], [1.017, 10.199, -13.858], [3.165, 3.565, -13.878], [5.397, 10.166, -13.848], [2.132, 6.822, -13.86], [4.201, 0.432, -13.784], [8.612, 0.342, -13.766], [5.376, 2.782, -13.174], [4.372, 6.032, -13.163], [7.484, 9.192, -13.07], [8.641, 5.958, -13.09], [6.322, 12.574, -12.974], [0.879, 2.489, -13.023], [1.985, 12.562, -12.919], [3.053, 9.145, -12.947], [0.799, 8.163, -12.486], [6.363, 4.929, -12.332], [4.062, 11.368, -12.304], [8.514, 11.403, -12.261], [5.208, 8.305, -12.218], [7.353, 1.735, -12.21], [1.943, 4.912, -12.205], [2.883, 1.998, -11.86], [4.194, 4.157, -11.728], [8.449, 3.991, -11.693], [5.042, 1.143, -11.661], [3.097, 7.039, -11.577], [7.203, 7.103, -11.596], [6.29, 10.661, -11.551], [0.362, 0.455, -11.213], [8.425, 9.271, -10.753], [2.639, 12.993, -10.418], [2.196, 9.346, -10.286], [6.796, 12.795, -10.25], [2.092, 3.65, -10.021], [6.1, 8.903, -9.88], [6.486, 4.95, -9.832], [0.303, 0.022, -8.726], [4.584, -0.027, -8.549], [4.248, 4.32, -8.481], [8.641, 8.768, -8.499], [8.685, 4.271, -8.441], [3.97, 8.748, -8.324], [4.396, 2.136, -6.973], [4.315, 6.511, -6.94], [4.372, 10.962, -6.918], [-0.003, 2.075, -6.972], [0.028, 6.546, -6.995], [0.036, 10.995, -7.012], [6.555, 10.925, -5.408], [6.555, 2.185, -5.408], [6.555, 6.555, -5.408], [2.185, 10.925, -5.408], [2.185, 2.185, -5.408], [2.185, 6.555, -5.408], [6.555, 0.0, -3.863], [6.555, 4.37, -3.863], [6.555, 8.74, -3.863], [2.185, 0.0, -3.863], [2.185, 4.37, -3.863], [2.185, 8.74, -3.863], [0.0, 8.74, -2.318], [0.0, 13.11, -2.318], [0.0, 4.37, -2.318], [4.37, 8.74, -2.318], [4.37, 13.11, -2.318], [4.37, 4.37, -2.318], [0.0, 10.925, -0.772], [0.0, 2.185, -0.772], [0.0, 6.555, -0.772], [4.37, 10.925, -0.772], [4.37, 2.185, -0.772], [4.37, 6.555, -0.772], [2.185, 6.555, 0.772], [2.185, 10.925, 0.772], [2.185, 2.185, 0.772], [6.555, 6.555, 0.772], [6.555, 10.925, 0.772], [6.555, 2.185, 0.772], [2.185, 8.74, 2.318], [2.185, 0.0, 2.318], [2.185, 4.37, 2.318], [6.555, 8.74, 2.318], [6.555, 0.0, 2.318], [6.555, 4.37, 2.318], [4.37, 4.37, 3.863], [4.37, 8.74, 3.863], [4.37, 13.11, 3.863], [0.0, 4.37, 3.863], [0.0, 8.74, 3.863], [0.0, 13.11, 3.863], [4.37, 6.555, 5.408], [4.37, 10.925, 5.408], [4.37, 2.185, 5.408], [0.0, 6.555, 5.408], [0.0, 10.925, 5.408], [0.0, 2.185, 5.408], [6.55, 2.167, 6.95], [6.549, 6.541, 6.968], [6.555, 10.776, 6.882], [2.18, 2.213, 6.997], [2.193, 6.74, 6.937], [2.179, 10.812, 7.038], [6.679, 13.01, 8.322], [2.222, 4.525, 8.444], [6.648, 8.708, 8.503], [2.198, 0.006, 8.532], [2.013, 8.711, 8.697], [6.418, 4.297, 8.557], [4.419, 8.371, 9.966], [-0.052, 5.048, 9.771], [4.475, 13.02, 9.999], [4.226, 4.936, 10.187], [0.394, 0.247, 10.561], [6.909, 12.45, 10.697], [7.844, 10.11, 11.051], [3.634, 10.725, 11.305], [6.131, 3.874, 11.308], [6.374, 1.426, 11.402], [7.17, 6.61, 11.482], [4.713, 6.766, 11.648], [3.499, 2.191, 11.608], [8.583, 3.306, 11.798], [2.274, 6.492, 12.04], [5.551, 9.349, 12.206], [1.352, 9.905, 12.299], [4.095, 4.542, 12.599], [8.468, 12.526, 12.648], [1.17, 1.422, 12.576], [6.177, 11.739, 12.964], [7.746, 8.475, 13.01], [0.121, 5.49, 13.08], [3.345, 8.593, 13.078], [2.144, 12.146, 13.175], [5.38, 2.29, 13.264], [6.411, 4.509, 13.712], [2.039, 4.093, 13.822], [5.42, 7.562, 13.848], [7.461, 1.159, 13.898], [4.17, 10.865, 13.874], [1.08, 7.736, 13.896], [3.149, 1.196, 13.957], [8.549, 10.584, 13.935], [3.176, 6.471, 14.52], [8.55, 3.347, 14.529], [6.337, 9.828, 14.63], [5.237, 0.175, 14.626], [7.522, 6.678, 14.697], [2.026, 9.975, 14.69], [0.871, 0.276, 14.758], [4.161, 3.551, 14.819], [7.395, 12.223, 15.312], [0.903, 5.685, 15.454], [4.14, 8.932, 15.468], [6.321, 2.513, 15.521], [3.007, 12.32, 15.493], [5.288, 5.717, 15.514], [1.902, 2.466, 15.598], [8.49, 8.896, 15.542], [1.89, 7.965, 16.243], [5.119, 11.292, 16.217], [7.356, 4.737, 16.332], [4.028, 1.491, 16.318], [2.949, 4.778, 16.419], [6.255, 8.002, 16.395], [8.398, 1.532, 16.427], [0.783, 11.343, 16.359], [5.045, 3.767, 17.152], [6.133, 0.465, 17.024], [0.682, 3.811, 17.133], [3.97, 7.037, 17.084], [7.236, 10.364, 17.029], [1.757, 0.493, 17.131], [8.347, 6.984, 17.125], [2.859, 10.302, 17.053], [2.764, 2.794, 17.954], [3.856, 12.621, 17.885], [7.115, 2.818, 17.967], [1.676, 6.104, 17.946], [4.946, 9.382, 17.887], [8.193, 12.633, 17.906], [6.041, 6.043, 17.938], [0.584, 9.331, 17.865], [4.858, 1.794, 18.707], [5.946, 11.648, 18.664], [0.495, 1.852, 18.732], [3.778, 5.121, 18.732], [7.061, 8.398, 18.684], [1.576, 11.645, 18.689], [8.125, 5.077, 18.732], [2.678, 8.373, 18.677], [2.563, 0.843, 19.516], [3.655, 10.685, 19.49], [6.933, 0.849, 19.514], [1.485, 4.145, 19.522], [4.768, 7.425, 19.483], [8.033, 10.676, 19.474], [5.834, 4.121, 19.55], [0.38, 7.404, 19.51], [4.649, 12.969, 20.295], [5.742, 9.713, 20.295], [0.276, 12.98, 20.315], [3.565, 3.15, 20.337], [6.841, 6.434, 20.319], [1.374, 9.689, 20.282], [7.925, 3.153, 20.363], [2.474, 6.442, 20.328], [5.643, 2.174, 21.144], [6.739, 11.988, 21.103], [1.271, 2.182, 21.145], [4.557, 5.469, 21.134], [7.827, 8.724, 21.108], [2.362, 11.998, 21.114], [0.189, 5.45, 21.132], [3.466, 8.723, 21.107], [3.343, 1.203, 21.911], [4.443, 11.025, 21.909], [7.721, 1.192, 21.94], [2.264, 4.49, 21.938], [5.544, 7.747, 21.91], [8.822, 11.017, 21.888], [6.633, 4.504, 21.946], [1.166, 7.752, 21.911], [5.457, 0.209, 22.678], [6.549, 10.036, 22.7], [1.089, 0.228, 22.713], [4.36, 3.541, 22.727], [7.642, 6.766, 22.71], [2.187, 10.044, 22.685], [8.726, 3.523, 22.744], [3.269, 6.771, 22.72], [3.172, 12.394, 23.501], [4.268, 9.058, 23.494], [7.552, 12.325, 23.5], [2.072, 2.567, 23.536], [5.344, 5.809, 23.551], [8.626, 9.085, 23.496], [6.451, 2.566, 23.529], [0.977, 5.805, 23.536]]}}, {"contact_face": "(101)", "contact_strains_percent": [5.6, -4.5], "area_angstrom2": 114.6, "formula": "Al54Mo24Ni122Sb48", "electron_barrier_eV": 1.14, "hole_barrier_eV": 0.44, "interface_energy_J_per_m2": 0.43, "rough_electron_barriers_at_the_semiconductors_upper_and_lower_faces_from_the_field_in_its_middle_eV": [1.05, 1.22], "k_mesh": [4, 2, 1], "largest_force_eV_per_angstrom": 0.042, "relaxation_settled": true, "thickest_mixed_layer_angstrom": 2.5, "contact_atoms": 146, "contact_atoms_over_3.6_angstrom_from_the_semiconductors": 84, "structure_from_the_learned_potential": {"lattice_angstrom": [[-8.74, 0.0, 0.0], [-4.37, -13.11, 0.0], [1.51, 2.937, 38.739]], "species": ["Ni", "Ni", "Ni", "Ni", "Ni", "Ni", "Mo", "Mo", "Mo", "Mo", "Mo", "Mo", "Ni", "Ni", "Ni", "Ni", "Ni", "Ni", "Ni", "Ni", "Ni", "Ni", "Ni", "Ni", "Ni", "Ni", "Ni", "Al", "Ni", "Ni", "Ni", "Ni", "Al", "Ni", "Ni", "Ni", "Al", "Al", "Al", "Sb", "Sb", "Al", "Sb", "Sb", "Sb", "Ni", "Ni", "Al", "Sb", "Ni", "Al", "Al", "Al", "Al", "Al", "Sb", "Sb", "Sb", "Sb", "Sb", "Sb", "Al", "Al", "Al", "Al", "Al", "Al", "Sb", "Sb", "Sb", "Sb", "Sb", "Sb", "Al", "Al", "Al", "Al", "Al", "Al", "Sb", "Sb", "Sb", "Sb", "Sb", "Sb", "Al", "Al", "Al", "Al", "Al", "Al", "Sb", "Sb", "Sb", "Sb", "Sb", "Sb", "Al", "Al", "Al", "Al", "Al", "Al", "Sb", "Sb", "Sb", "Sb", "Sb", "Sb", "Al", "Al", "Al", "Al", "Al", "Al", "Sb", "Sb", "Sb", "Sb", "Sb", "Sb", "Al", "Al", "Al", "Al", "Al", "Al", "Sb", "Sb", "Sb", "Sb", "Sb", "Sb", "Ni", "Al", "Al", "Ni", "Al", "Al", "Al", "Al", "Ni", "Ni", "Ni", "Ni", "Ni", "Ni", "Ni", "Ni", "Ni", "Ni", "Ni", "Ni", "Ni", "Ni", "Ni", "Ni", "Ni", "Ni", "Ni", "Ni", "Ni", "Ni", "Ni", "Mo", "Mo", "Mo", "Mo", "Mo", "Mo", "Ni", "Ni", "Ni", "Ni", "Ni", "Ni", "Ni", "Ni", "Ni", "Ni", "Ni", "Ni", "Ni", "Ni", "Ni", "Ni", "Ni", "Ni", "Ni", "Ni", "Ni", "Ni", "Ni", "Ni", "Mo", "Mo", "Mo", "Mo", "Mo", "Mo", "Ni", "Ni", "Ni", "Ni", "Ni", "Ni", "Ni", "Ni", "Ni", "Ni", "Ni", "Ni", "Ni", "Ni", "Ni", "Ni", "Ni", "Ni", "Ni", "Ni", "Ni", "Ni", "Ni", "Ni", "Mo", "Mo", "Mo", "Mo", "Mo", "Mo", "Ni", "Ni", "Ni", "Ni", "Ni", "Ni", "Ni", "Ni", "Ni", "Ni", "Ni", "Ni", "Ni", "Ni", "Ni", "Ni", "Ni", "Ni"], "cartesian_positions_angstrom": [[-9.926, -10.289, -14.591], [-7.79, -3.708, -14.562], [-4.107, -1.527, -14.582], [-4.852, -12.452, -14.57], [-2.679, -5.886, -14.532], [-6.283, -8.092, -14.532], [-2.967, -8.444, -14.079], [-0.792, -1.864, -14.028], [-4.386, -4.053, -13.983], [-10.236, -12.836, -13.987], [-6.572, -10.665, -13.949], [-8.001, -6.3, -13.858], [-11.955, -10.999, -13.446], [-6.156, -2.216, -13.427], [-8.25, -8.87, -13.392], [-4.683, -6.599, -13.391], [-2.458, -0.08, -13.324], [-9.764, -4.448, -13.29], [-2.788, -2.582, -12.836], [-6.425, -4.736, -12.809], [-7.935, -0.482, -12.809], [-4.926, -9.195, -12.776], [-8.619, -11.402, -12.764], [-10.142, -6.89, -12.685], [-10.343, -9.45, -12.315], [-4.473, -0.759, -12.204], [-5.143, -11.687, -12.151], [-8.078, -3.056, -12.113], [-3.076, -5.056, -12.046], [-6.492, -7.462, -12.008], [-10.776, -12.176, -11.602], [-4.886, -3.151, -11.561], [-3.499, -7.585, -11.545], [-1.11, -1.281, -11.479], [-6.959, -10.049, -11.455], [-8.241, -5.526, -11.4], [-8.625, -8.003, -11.21], [-3.507, -10.227, -11.044], [-7.014, -12.512, -10.915], [-5.317, -5.603, -10.772], [-2.705, -2.927, -10.377], [-12.806, -12.787, -10.361], [-9.251, -10.726, -10.328], [-5.98, -1.19, -10.186], [-10.326, -5.932, -10.094], [-6.867, -3.707, -10.085], [-10.703, -8.525, -10.006], [-8.684, -2.166, -9.59], [-6.443, -8.539, -9.525], [-5.292, -10.874, -9.618], [-8.409, -13.065, -8.597], [-3.808, -8.746, -8.512], [-8.246, -4.599, -8.463], [-9.036, -8.674, -8.309], [-5.344, -4.238, -8.255], [-8.723, -6.569, -6.797], [-8.772, -2.312, -6.944], [-4.378, -6.494, -7.001], [-4.34, -2.123, -6.935], [-8.736, -10.96, -6.889], [-4.408, -11.02, -7.126], [-6.555, -10.925, -5.408], [-6.555, -6.555, -5.408], [-10.925, -10.925, -5.408], [-2.185, -6.555, -5.408], [-2.185, -2.185, -5.408], [-6.555, -2.185, -5.408], [-6.555, -8.74, -3.863], [-6.555, -4.37, -3.863], [-10.925, -8.74, -3.863], [-2.185, -4.37, -3.863], [-6.555, -13.11, -3.863], [-10.925, -13.11, -3.863], [0.0, 0.0, -2.318], [-4.37, -8.74, -2.318], [-4.37, 0.0, -2.318], [-8.74, -8.74, -2.318], [-8.74, -4.37, -2.318], [-4.37, -4.37, -2.318], [-4.37, -10.925, -0.772], [-4.37, -6.555, -0.772], [-8.74, -10.925, -0.772], [-8.74, -6.555, -0.772], [-8.74, -2.185, -0.772], [-4.37, -2.185, -0.772], [-6.555, -2.185, 0.772], [-10.925, -10.925, 0.772], [-2.185, -2.185, 0.772], [-6.555, -10.925, 0.772], [-6.555, -6.555, 0.772], [-10.925, -6.555, 0.772], [-10.925, -13.11, 2.318], [-10.925, -8.74, 2.318], [-6.555, -13.11, 2.318], [-6.555, -8.74, 2.318], [-6.555, -4.37, 2.318], [-2.185, -4.37, 2.318], [-4.37, -4.37, 3.863], [-4.37, 0.0, 3.863], [-8.74, -4.37, 3.863], [0.0, 0.0, 3.863], [-4.37, -8.74, 3.863], [-8.74, -8.74, 3.863], [-4.37, -2.185, 5.408], [-8.74, -10.925, 5.408], [-8.74, -2.185, 5.408], [-4.37, -10.925, 5.408], [-4.37, -6.555, 5.408], [-8.74, -6.555, 5.408], [-2.202, -6.554, 6.893], [-2.14, -2.147, 6.956], [-6.538, -6.614, 6.97], [-6.608, -2.16, 6.929], [-10.933, -10.866, 6.972], [-6.535, -11.006, 7.009], [-2.131, -4.404, 8.405], [-6.612, -4.375, 8.435], [-11.125, -13.084, 8.471], [-10.954, -8.635, 8.517], [-6.375, -8.798, 8.575], [-2.06, -0.049, 8.643], [-4.457, -0.919, 9.429], [-4.362, -3.498, 9.527], [-8.641, -8.583, 9.92], [-8.756, -4.458, 10.022], [-4.282, -8.847, 10.378], [-12.981, -13.102, 10.58], [-9.928, -10.519, 11.323], [-8.029, -6.593, 11.732], [-6.271, -11.256, 11.759], [-9.362, -2.468, 11.771], [-5.472, -0.452, 11.925], [-4.262, -4.531, 11.991], [-3.025, -8.994, 12.28], [-4.633, -7.25, 12.862], [-12.13, -11.397, 12.919], [-7.824, -0.758, 12.923], [-8.193, -9.3, 13.025], [-9.879, -5.062, 13.045], [-2.542, -0.674, 13.045], [-6.289, -2.881, 13.065], [-8.46, -11.819, 13.208], [-6.334, -5.346, 13.253], [-2.604, -3.112, 13.311], [-5.09, -9.602, 13.281], [-10.005, -7.507, 13.328], [-10.306, -10.01, 13.937], [-6.721, -7.736, 13.957], [-8.293, -3.459, 13.972], [-3.128, -5.689, 13.995], [-5.32, -12.212, 13.998], [-4.548, -1.351, 14.054], [-10.566, -12.562, 14.49], [-4.688, -3.823, 14.574], [-3.272, -8.212, 14.576], [-8.334, -6.002, 14.592], [-0.999, -1.611, 14.585], [-6.914, -10.425, 14.641], [-3.608, -10.663, 15.186], [-5.078, -6.337, 15.214], [-6.589, -1.92, 15.208], [-8.669, -8.513, 15.24], [-7.262, -12.894, 15.249], [-1.422, -4.18, 15.279], [-6.793, -4.478, 15.722], [-8.228, -0.102, 15.724], [-10.419, -6.709, 15.74], [-5.363, -8.853, 15.731], [-8.985, -11.08, 15.751], [-3.084, -2.336, 15.777], [-10.689, -9.25, 16.356], [-4.902, -0.503, 16.367], [-7.063, -7.054, 16.393], [-3.428, -4.892, 16.394], [-8.529, -2.704, 16.4], [-5.583, -11.442, 16.392], [-1.492, -0.846, 16.986], [-10.994, -11.764, 16.953], [-3.698, -7.414, 16.963], [-7.341, -9.611, 16.993], [-8.781, -5.237, 16.994], [-5.156, -3.018, 16.937], [-3.957, -9.952, 17.548], [-9.05, -7.788, 17.578], [-1.765, -3.433, 17.607], [-5.426, -5.588, 17.559], [-6.886, -1.22, 17.564], [-7.598, -12.156, 17.575], [-4.227, -12.503, 18.165], [-9.342, -10.316, 18.165], [-2.048, -5.946, 18.172], [-5.695, -8.127, 18.164], [-7.142, -3.756, 18.166], [-3.505, -1.569, 18.168], [-8.88, -1.948, 18.792], [-9.623, -12.855, 18.763], [-11.075, -8.485, 18.76], [-5.962, -10.683, 18.771], [-7.426, -6.311, 18.788], [-3.807, -4.108, 18.771], [-1.865, -0.119, 19.371], [-11.353, -11.025, 19.353], [-4.066, -6.646, 19.352], [-7.695, -8.855, 19.367], [-9.139, -4.486, 19.389], [-5.528, -2.277, 19.353], [-2.163, -2.65, 19.99], [-7.269, -0.45, 19.967], [-4.355, -9.187, 19.961], [-7.988, -11.385, 19.968], [-9.445, -7.012, 19.979], [-5.818, -4.816, 19.979], [-4.59, -11.769, 20.565], [-9.692, -9.571, 20.558], [-2.411, -5.186, 20.564], [-6.038, -7.396, 20.566], [-7.491, -3.033, 20.592], [-3.87, -0.83, 20.564], [-0.497, -1.201, 21.194], [-9.987, -12.098, 21.158], [-2.71, -7.724, 21.153], [-6.336, -9.925, 21.167], [-7.783, -5.555, 21.202], [-4.183, -3.34, 21.167], [-9.509, -3.722, 21.796], [-5.9, -1.528, 21.765], [-11.716, -10.269, 21.747], [-6.609, -12.477, 21.764], [-8.052, -8.105, 21.765], [-4.436, -5.894, 21.757], [-2.527, -1.898, 22.371], [-11.991, -12.831, 22.352], [-4.709, -8.457, 22.36], [-8.339, -10.64, 22.354], [-9.799, -6.27, 22.356], [-6.149, -4.085, 22.412], [-2.836, -4.384, 22.951], [-7.878, -2.274, 23.045], [-4.996, -10.962, 22.961], [-4.273, -0.05, 22.972], [-10.092, -8.793, 22.947], [-6.421, -6.621, 22.985], [-0.85, -0.473, 23.565], [-10.347, -11.356, 23.526], [-3.072, -7.004, 23.528], [-6.68, -9.191, 23.579], [-8.124, -4.798, 23.628], [-4.544, -2.592, 23.577]]}, "structure_relaxed_in_r2scan": {"lattice_angstrom": [[-8.74, 0.0, 0.0], [-4.37, -13.11, 0.0], [1.502, 2.958, 38.741]], "species": ["Ni", "Ni", "Ni", "Ni", "Ni", "Ni", "Mo", "Mo", "Mo", "Mo", "Mo", "Mo", "Ni", "Ni", "Ni", "Ni", "Ni", "Ni", "Ni", "Ni", "Ni", "Ni", "Ni", "Ni", "Ni", "Ni", "Ni", "Al", "Ni", "Ni", "Ni", "Ni", "Al", "Ni", "Ni", "Ni", "Al", "Al", "Al", "Sb", "Sb", "Al", "Sb", "Sb", "Sb", "Ni", "Ni", "Al", "Sb", "Ni", "Al", "Al", "Al", "Al", "Al", "Sb", "Sb", "Sb", "Sb", "Sb", "Sb", "Al", "Al", "Al", "Al", "Al", "Al", "Sb", "Sb", "Sb", "Sb", "Sb", "Sb", "Al", "Al", "Al", "Al", "Al", "Al", "Sb", "Sb", "Sb", "Sb", "Sb", "Sb", "Al", "Al", "Al", "Al", "Al", "Al", "Sb", "Sb", "Sb", "Sb", "Sb", "Sb", "Al", "Al", "Al", "Al", "Al", "Al", "Sb", "Sb", "Sb", "Sb", "Sb", "Sb", "Al", "Al", "Al", "Al", "Al", "Al", "Sb", "Sb", "Sb", "Sb", "Sb", "Sb", "Al", "Al", "Al", "Al", "Al", "Al", "Sb", "Sb", "Sb", "Sb", "Sb", "Sb", "Ni", "Al", "Al", "Ni", "Al", "Al", "Al", "Al", "Ni", "Ni", "Ni", "Ni", "Ni", "Ni", "Ni", "Ni", "Ni", "Ni", "Ni", "Ni", "Ni", "Ni", "Ni", "Ni", "Ni", "Ni", "Ni", "Ni", "Ni", "Ni", "Ni", "Mo", "Mo", "Mo", "Mo", "Mo", "Mo", "Ni", "Ni", "Ni", "Ni", "Ni", "Ni", "Ni", "Ni", "Ni", "Ni", "Ni", "Ni", "Ni", "Ni", "Ni", "Ni", "Ni", "Ni", "Ni", "Ni", "Ni", "Ni", "Ni", "Ni", "Mo", "Mo", "Mo", "Mo", "Mo", "Mo", "Ni", "Ni", "Ni", "Ni", "Ni", "Ni", "Ni", "Ni", "Ni", "Ni", "Ni", "Ni", "Ni", "Ni", "Ni", "Ni", "Ni", "Ni", "Ni", "Ni", "Ni", "Ni", "Ni", "Ni", "Mo", "Mo", "Mo", "Mo", "Mo", "Mo", "Ni", "Ni", "Ni", "Ni", "Ni", "Ni", "Ni", "Ni", "Ni", "Ni", "Ni", "Ni", "Ni", "Ni", "Ni", "Ni", "Ni", "Ni"], "cartesian_positions_angstrom": [[-9.916, -10.29, -14.605], [-7.785, -3.703, -14.559], [-4.1, -1.532, -14.6], [-4.837, -12.453, -14.57], [-2.672, -5.895, -14.534], [-6.272, -8.098, -14.54], [-2.963, -8.442, -14.072], [-0.8, -1.86, -14.048], [-4.4, -4.041, -13.999], [-10.242, -12.836, -14.005], [-6.578, -10.658, -13.955], [-7.998, -6.293, -13.857], [-11.939, -11.001, -13.446], [-6.161, -2.203, -13.428], [-8.237, -8.851, -13.378], [-4.692, -6.588, -13.397], [-2.463, -0.072, -13.325], [-9.754, -4.44, -13.268], [-2.792, -2.576, -12.847], [-6.438, -4.708, -12.8], [-7.942, -0.478, -12.82], [-4.916, -9.189, -12.788], [-8.636, -11.383, -12.775], [-10.142, -6.892, -12.669], [-10.316, -9.43, -12.337], [-4.48, -0.748, -12.23], [-5.138, -11.685, -12.164], [-8.08, -3.037, -12.116], [-3.072, -5.053, -12.065], [-6.442, -7.473, -11.948], [-10.773, -12.198, -11.603], [-4.865, -3.14, -11.56], [-3.522, -7.57, -11.549], [-1.115, -1.27, -11.486], [-6.943, -10.045, -11.459], [-8.223, -5.55, -11.42], [-8.606, -7.991, -11.197], [-3.495, -10.215, -11.062], [-7.022, -12.495, -10.921], [-5.306, -5.564, -10.786], [-2.677, -2.971, -10.403], [-12.809, -12.776, -10.366], [-9.25, -10.713, -10.364], [-5.979, -1.199, -10.22], [-10.308, -5.928, -10.131], [-6.888, -3.693, -10.116], [-10.706, -8.522, -10.024], [-8.68, -2.154, -9.598], [-6.462, -8.555, -9.484], [-5.276, -10.87, -9.62], [-8.427, -13.085, -8.605], [-3.813, -8.781, -8.54], [-8.199, -4.571, -8.435], [-9.036, -8.676, -8.323], [-5.349, -4.275, -8.267], [-8.736, -6.563, -6.803], [-8.774, -2.239, -6.949], [-4.373, -6.525, -7.011], [-4.351, -2.149, -6.946], [-8.738, -10.975, -6.896], [-4.411, -11.067, -7.129], [-6.555, -10.925, -5.408], [-6.555, -6.555, -5.408], [-10.925, -10.925, -5.408], [-2.185, -6.555, -5.408], [-2.185, -2.185, -5.408], [-6.555, -2.185, -5.408], [-6.555, -8.74, -3.863], [-6.555, -4.37, -3.863], [-10.925, -8.74, -3.863], [-2.185, -4.37, -3.863], [-6.555, -13.11, -3.863], [-10.925, -13.11, -3.863], [0.0, 0.0, -2.318], [-4.37, -8.74, -2.318], [-4.37, 0.0, -2.318], [-8.74, -8.74, -2.318], [-8.74, -4.37, -2.318], [-4.37, -4.37, -2.318], [-4.37, -10.925, -0.772], [-4.37, -6.555, -0.772], [-8.74, -10.925, -0.772], [-8.74, -6.555, -0.772], [-8.74, -2.185, -0.772], [-4.37, -2.185, -0.772], [-6.555, -2.185, 0.772], [-10.925, -10.925, 0.772], [-2.185, -2.185, 0.772], [-6.555, -10.925, 0.772], [-6.555, -6.555, 0.772], [-10.925, -6.555, 0.772], [-10.925, -13.11, 2.318], [-10.925, -8.74, 2.318], [-6.555, -13.11, 2.318], [-6.555, -8.74, 2.318], [-6.555, -4.37, 2.318], [-2.185, -4.37, 2.318], [-4.37, -4.37, 3.863], [-4.37, 0.0, 3.863], [-8.74, -4.37, 3.863], [0.0, 0.0, 3.863], [-4.37, -8.74, 3.863], [-8.74, -8.74, 3.863], [-4.37, -2.185, 5.408], [-8.74, -10.925, 5.408], [-8.74, -2.185, 5.408], [-4.37, -10.925, 5.408], [-4.37, -6.555, 5.408], [-8.74, -6.555, 5.408], [-2.2, -6.545, 6.9], [-2.14, -2.163, 6.966], [-6.541, -6.615, 6.973], [-6.613, -2.171, 6.94], [-10.932, -10.881, 6.97], [-6.538, -10.989, 7.004], [-2.149, -4.407, 8.448], [-6.626, -4.391, 8.458], [-11.155, -13.09, 8.484], [-10.965, -8.642, 8.507], [-6.384, -8.789, 8.594], [-2.088, -0.038, 8.63], [-4.483, -0.909, 9.454], [-4.39, -3.493, 9.57], [-8.67, -8.578, 9.947], [-8.762, -4.476, 10.069], [-4.282, -8.789, 10.38], [-13.056, -13.121, 10.577], [-9.909, -10.546, 11.34], [-8.017, -6.617, 11.76], [-6.259, -11.254, 11.787], [-9.373, -2.46, 11.754], [-5.511, -0.463, 11.952], [-4.246, -4.586, 12.02], [-3.031, -9.032, 12.267], [-4.61, -7.252, 12.865], [-12.136, -11.397, 12.916], [-7.836, -0.764, 12.942], [-8.175, -9.308, 13.04], [-9.878, -5.066, 13.013], [-2.528, -0.688, 13.028], [-6.276, -2.887, 13.076], [-8.45, -11.836, 13.196], [-6.344, -5.333, 13.254], [-2.591, -3.107, 13.29], [-5.095, -9.585, 13.283], [-9.985, -7.539, 13.309], [-10.299, -10.025, 13.922], [-6.716, -7.725, 13.951], [-8.313, -3.452, 13.943], [-3.092, -5.71, 14.008], [-5.311, -12.24, 13.999], [-4.533, -1.364, 14.047], [-10.565, -12.572, 14.479], [-4.667, -3.838, 14.557], [-3.25, -8.217, 14.584], [-8.334, -5.994, 14.572], [-0.994, -1.609, 14.601], [-6.885, -10.441, 14.636], [-3.609, -10.675, 15.174], [-5.058, -6.344, 15.211], [-6.579, -1.925, 15.212], [-8.652, -8.522, 15.239], [-7.251, -12.91, 15.244], [-1.416, -4.19, 15.275], [-6.777, -4.487, 15.717], [-8.206, -0.111, 15.748], [-10.4, -6.72, 15.752], [-5.342, -8.849, 15.74], [-8.966, -11.089, 15.742], [-3.076, -2.347, 15.78], [-10.68, -9.247, 16.354], [-4.904, -0.492, 16.362], [-7.063, -7.044, 16.387], [-3.422, -4.888, 16.402], [-8.52, -2.708, 16.403], [-5.58, -11.441, 16.399], [-1.479, -0.856, 16.978], [-10.982, -11.758, 16.939], [-3.685, -7.41, 16.962], [-7.324, -9.616, 16.981], [-8.766, -5.235, 16.978], [-5.144, -3.022, 16.921], [-3.952, -9.946, 17.546], [-9.039, -7.786, 17.591], [-1.76, -3.426, 17.608], [-5.42, -5.585, 17.554], [-6.87, -1.228, 17.57], [-7.595, -12.157, 17.575], [-4.21, -12.511, 18.16], [-9.325, -10.325, 18.152], [-2.031, -5.955, 18.168], [-5.688, -8.13, 18.158], [-7.13, -3.767, 18.161], [-3.497, -1.574, 18.161], [-8.868, -1.946, 18.789], [-9.616, -12.85, 18.759], [-11.066, -8.483, 18.757], [-5.952, -10.684, 18.769], [-7.416, -6.303, 18.788], [-3.8, -4.102, 18.768], [-1.863, -0.113, 19.375], [-11.352, -11.015, 19.35], [-4.071, -6.636, 19.355], [-7.693, -8.849, 19.368], [-9.139, -4.474, 19.394], [-5.526, -2.278, 19.361], [-2.156, -2.639, 19.99], [-7.264, -0.451, 19.968], [-4.35, -9.181, 19.957], [-7.979, -11.383, 19.968], [-9.436, -7.008, 19.98], [-5.812, -4.814, 19.983], [-4.592, -11.753, 20.561], [-9.692, -9.558, 20.545], [-2.413, -5.172, 20.556], [-6.039, -7.381, 20.569], [-7.494, -3.019, 20.596], [-3.874, -0.817, 20.561], [-0.489, -1.201, 21.193], [-9.983, -12.096, 21.145], [-2.701, -7.721, 21.145], [-6.327, -9.918, 21.163], [-7.778, -5.547, 21.205], [-4.167, -3.347, 21.165], [-9.516, -3.707, 21.796], [-5.902, -1.522, 21.764], [-11.714, -10.259, 21.742], [-6.61, -12.466, 21.763], [-8.057, -8.09, 21.759], [-4.428, -5.888, 21.762], [-2.537, -1.879, 22.375], [-12.0, -12.811, 22.351], [-4.709, -8.438, 22.367], [-8.349, -10.616, 22.347], [-9.812, -6.242, 22.36], [-6.15, -4.063, 22.417], [-2.838, -4.372, 22.955], [-7.874, -2.263, 23.051], [-4.998, -10.949, 22.955], [-4.281, -0.033, 22.96], [-10.093, -8.778, 22.933], [-6.42, -6.605, 22.982], [-0.855, -0.462, 23.575], [-10.355, -11.338, 23.518], [-3.075, -6.989, 23.539], [-6.688, -9.163, 23.579], [-8.13, -4.774, 23.642], [-4.555, -2.567, 23.577]]}}], "notes_on_the_results": {"notes": ["in all of its cells the two crystals have mixed, so the interface isn't abrupt: the barrier there is that of the mixed layer found, and not of the contact's own crystal and face, and the interface energy includes the heat of that reaction, as far as this thin cell and short search let it go", "the search could add or remove atoms at the chemical potentials given, as if from a reservoir, and the interface energy includes what that gained; had the two crystals been their only source, with pure elements left over, the same cells would give 0.55 J/m², or less if those elements reacted in turn"]}, "run_times": ["structure search with the learned potential PET-MAD, 8 runs (151 to 256 atoms): 700 to 1,783 s each on 16 vCPUs (AMD EPYC, Intel Xeon).", "r²SCAN relaxation in our DFT code, 4 runs (220 to 256 atoms): 156 to 368 s each on 60 vCPUs (AMD EPYC, Intel Xeon).", "r²SCAN single point in our DFT code (248 atoms): 1,531 s on 60 vCPUs (Intel Xeon).", "r²SCAN single point in our DFT code, 3 runs (220 to 256 atoms): 238 to 392 s each on 60 vCPUs (Intel Xeon)."]}